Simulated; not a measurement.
{"material": "Re in Au at 400 K", "family": "solutes at the grain boundaries of liners, plugs and other chip metals", "design": {"metal": "Au", "solute": "Re", "kelvin": 400}, "subject": "A solute's segregation to high-angle grain boundaries of a metal", "method": "The DFT code: r²SCAN with PAW at 420 eV and Gaussian smearing of 0.2 eV, extrapolated to none, with spin where the host is Co, and a starting spin on solutes that may keep one. One solute lies in a crystal of 96 to 128 atoms, or at one of three high-angle boundaries in a periodic bicrystal of 80 to 112. The learned potential PET-OMat (or PET-MAD, for Ti, and for O and F in Co, Mo and W) picks up to four sites at each, and DFT relaxes them. The boundaries' widths, the harmonic vibrations and the thermal expansion come from such a potential. White and Coghlan's isotherm combines the sites. Each energy is corrected, from DFT's stress, for the strain that the cell would release if the grain could swell or the boundary widen. The boundary's stiffness is the potential's.", "check_against_measurements": {"summary": "No usable free energy of one solute was found measured in any of these metals, so the checks are on others. On fourteen pairs in Cu, Ni, Al, Pt and Nb, the change between two solutes was 0.28 eV off, against 0.46 for predicting no change, and on ten in Fe it was 0.55 against 0.35, mostly since P and S were 1.1 and 0.7 eV too strong, with nearly every large change in the right direction. The measured values were about 0.6 of ours, so the error grows with the strength. Four pairs in hcp metals were checked, which is too few for a verdict. Ca and Y in Mg (−0.37 and −0.25 eV) were near the −0.32 and −0.27 that we derived from single boundaries' profiles (Mouhib 2024, whose own value from the peak is about −0.16, and Robson 2016). Co and Cr in Zr were too strong by 1.2 and 0.5 eV, against tracer diffusion's −0.07 and 0 (Corvalán Moya 2007), and the cause is unchecked. In an as-grown Ru film, which needn't be at equilibrium, one impurity that segregates in our calculation wasn't enriched at the boundaries (Wang and co-workers). Nothing checks the deepest site or the added volume, and the clean boundaries' energies, which the reports print, failed a check against hot metals, by threefold in W and Mo.", "properties": {"free energy of segregation to the boundaries": {"bar": "unchecked", "least_change_taken_as_resolved": "0.7 eV"}}, "failed": {"a clean boundary's energy": "an error in a change of 0.60 in the logarithm, against a bar of 0.30 and 0.50 for predicting no change"}}, "limits": "Three ordered boundaries stand for a polycrystal's. The sites fill independently, so solutes neither attract nor repel one another, beyond their own images 5 to 10 Å away. Whether the solute would dissolve or precipitate isn't tested. A site is set aside if the boundary rebuilds around it and stays so without the solute. In the small cell one grain can slide about 1 Å towards a solute. Such sites are kept, and their number is rough. A solute with no preference comes out near −0.05 eV, since the sites that are counted can make several monolayers. The boundaries in Ti, hcp Co and Au include twins or other boundaries of low energy, since some that are more general rebuild in the potential. r²SCAN in the DFT code gives hcp Co a fault of −75 mJ/m², against a measured 27 (Korner 1983), and magnetises Pd, which is held nonmagnetic here. The causes are unchecked. A solute with spin starts from one state in each cell, and no lower one is sought. In test cells of non-magnetic metals, of which only Cu's had a grain boundary, other starts lowered none by more than 0.13 eV, except Co in Au (0.7 eV). At the twist boundaries of Ti and hcp Co, the k-mesh lacks some of the cell's symmetry along its long axis, which the DFT code may warn of. The effect wasn't measured.", "values": [{"property": "volume that one dissolved atom adds", "value": -1.558, "unit": "Å³"}, {"property": "free energy of segregation to the boundaries", "value": -0.074, "unit": "eV"}, {"property": "segregation energy at the deepest site that was calculated", "value": -0.073, "unit": "eV"}], "free_energy_of_segregation_eV_by_kelvin": {"400": -0.074, "500": -0.086, "600": -0.1, "700": -0.116, "800": -0.134, "900": -0.152}, "report": "Au is fcc here, with a = 4.124 Å and a bulk modulus of 153 GPa.\nIn the grain, Re (in place of one Au, 12 neighbours at 2.87 Å and the next at 4.17, +1.9 µB) changes the volume by -1.56 Å³, or -9% of one Au atom's. The learned potential PET-OMat relaxed that cell, and r²SCAN's forces on it were too small to ask for a further step.\nThe energy to move one Re from the grain to each site, without vibrations, so that a negative one attracts it. The learned potential PET-OMat picked and first relaxed these sites, and r²SCAN in the DFT code relaxed them further wherever its forces asked for that. A site's number names a place in that clean boundary, and is the same for every solute in this metal. Its count can take in other sites that are nearly alike.\n  Σ9(221) tilt, clean 0.28 J/m² at 0 K:\n    +0.02 eV, counted as 11.8 sites/nm² (in place of one Au, 0.0 Å from site 9, with like sites only 2.92 Å apart, 12 neighbours at 2.81–2.90 Å and the next at 4.09, +1.9 µB)\n    +0.11 eV, counted as 7.8 sites/nm² (in place of one Au, 0.1 Å from site 4, with like sites only 2.92 Å apart, 11 neighbours at 2.81–2.91 Å and the next at 3.77, +2.1 µB)\n    +0.12 eV, counted as 3.9 sites/nm² (in place of one Au, 0.0 Å from site 10, with like sites only 2.92 Å apart, 12 neighbours at 2.83–2.93 Å and the next at 4.12, +2.2 µB)\n  Σ11(113) tilt, clean 0.12 J/m² at 0 K:\n    -0.04 eV, counted as 14.2 sites/nm² (in place of one Au, 0.0 Å from site 2, with like sites only 2.92 Å apart, 12 neighbours at 2.82–2.94 Å and the next at 4.13, +2.0 µB)\n    +0.02 eV, counted as 7.1 sites/nm² (in place of one Au, 0.0 Å from site 4, with like sites only 2.86 Å apart, 12 neighbours at 2.83–2.94 Å and the next at 4.06, +2.0 µB)\n    +0.11 eV, counted as 14.2 sites/nm² (in place of one Au, 0.0 Å from site 1, with like sites only 2.75 Å apart, 11 neighbours at 2.70–2.92 Å and the next at 4.04, +2.0 µB)\n  Σ5(100) twist, clean 0.32 J/m² at 0 K:\n    -0.07 eV, counted as 18.8 sites/nm² (in place of one Au, 0.0 Å from site 4, with like sites only 2.85 Å apart, 12 neighbours at 2.82–3.02 Å and the next at 4.12, +1.9 µB)\n    -0.01 eV, counted as 4.7 sites/nm² (in place of one Au, 0.0 Å from site 5, 12 neighbours at 2.84–2.89 Å and the next at 4.15, +1.9 µB)\n    +0.07 eV, counted as 18.8 sites/nm² (in place of one Au, 0.1 Å from site 1, with like sites only 2.70 Å apart, 10 neighbours at 2.64–2.91 Å and the next at 3.87, +1.9 µB)\nTo the three boundaries together, at 400 K and a quarter of a monolayer, the free energy of segregation is -0.07 eV. It would be -0.06 without the vibrations and thermal expansion, which are the learned potential's, on the structures that it relaxed.", "cells": [{"cell": "clean grain", "dft_version": "0.2.0", "k_mesh": [6, 6, 6], "energy_eV": -1421658.4147126144, "stress_GPa": [[-0.0061, 0.0, 0.0], [0.0, -0.0061, 0.0], [0.0, 0.0, -0.0061]], "total_site_moment_bohr_magnetons": 0.0, "start_made_by": "the ideal lattice", "start_angstrom": {"symbols": ["Au", "Au", "Au", "Au", "Au", "Au", "Au", "Au", "Au", "Au", "Au", "Au", "Au", "Au", "Au", "Au", "Au", "Au", "Au", "Au", "Au", "Au", "Au", "Au", "Au", "Au", "Au", "Au", "Au", "Au", "Au", "Au", "Au", "Au", "Au", "Au", "Au", "Au", "Au", "Au", "Au", "Au", "Au", "Au", "Au", "Au", "Au", "Au", "Au", "Au", "Au", "Au", "Au", "Au", "Au", "Au", "Au", "Au", "Au", "Au", "Au", "Au", "Au", "Au", "Au", "Au", "Au", "Au", "Au", "Au", "Au", "Au", "Au", "Au", "Au", "Au", "Au", "Au", "Au", "Au", "Au", "Au", "Au", "Au", "Au", "Au", "Au", "Au", "Au", "Au", "Au", "Au", "Au", "Au", "Au", "Au", "Au", "Au", "Au", "Au", "Au", "Au", "Au", "Au", "Au", "Au", "Au", "Au"], "cell": [[12.3729, 0.0, 0.0], [0.0, 12.3729, 0.0], [0.0, 0.0, 12.3729]], "positions": [[0.0, 0.0, 0.0], [0.0, 2.06215, 2.06215], [2.06215, 0.0, 2.06215], [2.06215, 2.06215, 0.0], [0.0, 0.0, 4.1243], [0.0, 2.06215, 6.18645], [2.06215, 0.0, 6.18645], [2.06215, 2.06215, 4.1243], [0.0, 0.0, 8.2486], [0.0, 2.06215, 10.31075], [2.06215, 0.0, 10.31075], [2.06215, 2.06215, 8.2486], [0.0, 4.1243, 0.0], [0.0, 6.18645, 2.06215], [2.06215, 4.1243, 2.06215], [2.06215, 6.18645, 0.0], [0.0, 4.1243, 4.1243], [0.0, 6.18645, 6.18645], [2.06215, 4.1243, 6.18645], [2.06215, 6.18645, 4.1243], [0.0, 4.1243, 8.2486], [0.0, 6.18645, 10.31075], [2.06215, 4.1243, 10.31075], [2.06215, 6.18645, 8.2486], [0.0, 8.2486, 0.0], [0.0, 10.31075, 2.06215], [2.06215, 8.2486, 2.06215], [2.06215, 10.31075, 0.0], [0.0, 8.2486, 4.1243], [0.0, 10.31075, 6.18645], [2.06215, 8.2486, 6.18645], [2.06215, 10.31075, 4.1243], [0.0, 8.2486, 8.2486], [0.0, 10.31075, 10.31075], [2.06215, 8.2486, 10.31075], [2.06215, 10.31075, 8.2486], [4.1243, 0.0, 0.0], [4.1243, 2.06215, 2.06215], [6.18645, 0.0, 2.06215], [6.18645, 2.06215, 0.0], [4.1243, 0.0, 4.1243], [4.1243, 2.06215, 6.18645], [6.18645, 0.0, 6.18645], [6.18645, 2.06215, 4.1243], [4.1243, 0.0, 8.2486], [4.1243, 2.06215, 10.31075], [6.18645, 0.0, 10.31075], [6.18645, 2.06215, 8.2486], [4.1243, 4.1243, 0.0], [4.1243, 6.18645, 2.06215], [6.18645, 4.1243, 2.06215], [6.18645, 6.18645, 0.0], [4.1243, 4.1243, 4.1243], [4.1243, 6.18645, 6.18645], [6.18645, 4.1243, 6.18645], [6.18645, 6.18645, 4.1243], [4.1243, 4.1243, 8.2486], [4.1243, 6.18645, 10.31075], [6.18645, 4.1243, 10.31075], [6.18645, 6.18645, 8.2486], [4.1243, 8.2486, 0.0], [4.1243, 10.31075, 2.06215], [6.18645, 8.2486, 2.06215], [6.18645, 10.31075, 0.0], [4.1243, 8.2486, 4.1243], [4.1243, 10.31075, 6.18645], [6.18645, 8.2486, 6.18645], [6.18645, 10.31075, 4.1243], [4.1243, 8.2486, 8.2486], [4.1243, 10.31075, 10.31075], [6.18645, 8.2486, 10.31075], [6.18645, 10.31075, 8.2486], [8.2486, 0.0, 0.0], [8.2486, 2.06215, 2.06215], [10.31075, 0.0, 2.06215], [10.31075, 2.06215, 0.0], [8.2486, 0.0, 4.1243], [8.2486, 2.06215, 6.18645], [10.31075, 0.0, 6.18645], [10.31075, 2.06215, 4.1243], [8.2486, 0.0, 8.2486], [8.2486, 2.06215, 10.31075], [10.31075, 0.0, 10.31075], [10.31075, 2.06215, 8.2486], [8.2486, 4.1243, 0.0], [8.2486, 6.18645, 2.06215], [10.31075, 4.1243, 2.06215], [10.31075, 6.18645, 0.0], [8.2486, 4.1243, 4.1243], [8.2486, 6.18645, 6.18645], [10.31075, 4.1243, 6.18645], [10.31075, 6.18645, 4.1243], [8.2486, 4.1243, 8.2486], [8.2486, 6.18645, 10.31075], [10.31075, 4.1243, 10.31075], [10.31075, 6.18645, 8.2486], [8.2486, 8.2486, 0.0], [8.2486, 10.31075, 2.06215], [10.31075, 8.2486, 2.06215], [10.31075, 10.31075, 0.0], [8.2486, 8.2486, 4.1243], [8.2486, 10.31075, 6.18645], [10.31075, 8.2486, 6.18645], [10.31075, 10.31075, 4.1243], [8.2486, 8.2486, 8.2486], [8.2486, 10.31075, 10.31075], [10.31075, 8.2486, 10.31075], [10.31075, 10.31075, 8.2486]]}, "relaxed_by_dft_angstrom": {"symbols": ["Au", "Au", "Au", "Au", "Au", "Au", "Au", "Au", "Au", "Au", "Au", "Au", "Au", "Au", "Au", "Au", "Au", "Au", "Au", "Au", "Au", "Au", "Au", "Au", "Au", "Au", "Au", "Au", "Au", "Au", "Au", "Au", "Au", "Au", "Au", "Au", "Au", "Au", "Au", "Au", "Au", "Au", "Au", "Au", "Au", "Au", "Au", "Au", "Au", "Au", "Au", "Au", "Au", "Au", "Au", "Au", "Au", "Au", "Au", "Au", "Au", "Au", "Au", "Au", "Au", "Au", "Au", "Au", "Au", "Au", "Au", "Au", "Au", "Au", "Au", "Au", "Au", "Au", "Au", "Au", "Au", "Au", "Au", "Au", "Au", "Au", "Au", "Au", "Au", "Au", "Au", "Au", "Au", "Au", "Au", "Au", "Au", "Au", "Au", "Au", "Au", "Au", "Au", "Au", "Au", "Au", "Au", "Au"], "cell": [[12.3729, 0.0, 0.0], [0.0, 12.3729, 0.0], [0.0, 0.0, 12.3729]], "positions": [[0.0, 0.0, 0.0], [0.0, 2.06215, 2.06215], [2.06215, 0.0, 2.06215], [2.06215, 2.06215, 0.0], [0.0, 0.0, 4.1243], [0.0, 2.06215, 6.18645], [2.06215, 0.0, 6.18645], [2.06215, 2.06215, 4.1243], [0.0, 0.0, 8.2486], [0.0, 2.06215, 10.31075], [2.06215, 0.0, 10.31075], [2.06215, 2.06215, 8.2486], [0.0, 4.1243, 0.0], [0.0, 6.18645, 2.06215], [2.06215, 4.1243, 2.06215], [2.06215, 6.18645, 0.0], [0.0, 4.1243, 4.1243], [0.0, 6.18645, 6.18645], [2.06215, 4.1243, 6.18645], [2.06215, 6.18645, 4.1243], [0.0, 4.1243, 8.2486], [0.0, 6.18645, 10.31075], [2.06215, 4.1243, 10.31075], [2.06215, 6.18645, 8.2486], [0.0, 8.2486, 0.0], [0.0, 10.31075, 2.06215], [2.06215, 8.2486, 2.06215], [2.06215, 10.31075, 0.0], [0.0, 8.2486, 4.1243], [0.0, 10.31075, 6.18645], [2.06215, 8.2486, 6.18645], [2.06215, 10.31075, 4.1243], [0.0, 8.2486, 8.2486], [0.0, 10.31075, 10.31075], [2.06215, 8.2486, 10.31075], [2.06215, 10.31075, 8.2486], [4.1243, 0.0, 0.0], [4.1243, 2.06215, 2.06215], [6.18645, 0.0, 2.06215], [6.18645, 2.06215, 0.0], [4.1243, 0.0, 4.1243], [4.1243, 2.06215, 6.18645], [6.18645, 0.0, 6.18645], [6.18645, 2.06215, 4.1243], [4.1243, 0.0, 8.2486], [4.1243, 2.06215, 10.31075], [6.18645, 0.0, 10.31075], [6.18645, 2.06215, 8.2486], [4.1243, 4.1243, 0.0], [4.1243, 6.18645, 2.06215], [6.18645, 4.1243, 2.06215], [6.18645, 6.18645, 0.0], [4.1243, 4.1243, 4.1243], [4.1243, 6.18645, 6.18645], [6.18645, 4.1243, 6.18645], [6.18645, 6.18645, 4.1243], [4.1243, 4.1243, 8.2486], [4.1243, 6.18645, 10.31075], [6.18645, 4.1243, 10.31075], [6.18645, 6.18645, 8.2486], [4.1243, 8.2486, 0.0], [4.1243, 10.31075, 2.06215], [6.18645, 8.2486, 2.06215], [6.18645, 10.31075, 0.0], [4.1243, 8.2486, 4.1243], [4.1243, 10.31075, 6.18645], [6.18645, 8.2486, 6.18645], [6.18645, 10.31075, 4.1243], [4.1243, 8.2486, 8.2486], [4.1243, 10.31075, 10.31075], [6.18645, 8.2486, 10.31075], [6.18645, 10.31075, 8.2486], [8.2486, 0.0, 0.0], [8.2486, 2.06215, 2.06215], [10.31075, 0.0, 2.06215], [10.31075, 2.06215, 0.0], [8.2486, 0.0, 4.1243], [8.2486, 2.06215, 6.18645], [10.31075, 0.0, 6.18645], [10.31075, 2.06215, 4.1243], [8.2486, 0.0, 8.2486], [8.2486, 2.06215, 10.31075], [10.31075, 0.0, 10.31075], [10.31075, 2.06215, 8.2486], [8.2486, 4.1243, 0.0], [8.2486, 6.18645, 2.06215], [10.31075, 4.1243, 2.06215], [10.31075, 6.18645, 0.0], [8.2486, 4.1243, 4.1243], [8.2486, 6.18645, 6.18645], [10.31075, 4.1243, 6.18645], [10.31075, 6.18645, 4.1243], [8.2486, 4.1243, 8.2486], [8.2486, 6.18645, 10.31075], [10.31075, 4.1243, 10.31075], [10.31075, 6.18645, 8.2486], [8.2486, 8.2486, 0.0], [8.2486, 10.31075, 2.06215], [10.31075, 8.2486, 2.06215], [10.31075, 10.31075, 0.0], [8.2486, 8.2486, 4.1243], [8.2486, 10.31075, 6.18645], [10.31075, 8.2486, 6.18645], [10.31075, 10.31075, 4.1243], [8.2486, 8.2486, 8.2486], [8.2486, 10.31075, 10.31075], [10.31075, 8.2486, 10.31075], [10.31075, 10.31075, 8.2486]]}}, {"cell": "grain with one Re", "site": "in place of one Au, 12 neighbours at 2.87 Å and the next at 4.17, +1.9 µB", "energy_from_the_grain_eV": 0.0, "dft_version": "0.2.0", "k_mesh": [6, 6, 6], "energy_eV": -1419373.1601222593, "stress_GPa": [[0.1196, 0.0, -0.0], [0.0, 0.1196, -0.0], [-0.0, -0.0, 0.1196]], "total_site_moment_bohr_magnetons": 2.22, "start_made_by": "relaxation in the learned potential PET-OMat", "start_angstrom": {"symbols": ["Re", "Au", "Au", "Au", "Au", "Au", "Au", "Au", "Au", "Au", "Au", "Au", "Au", "Au", "Au", "Au", "Au", "Au", "Au", "Au", "Au", "Au", "Au", "Au", "Au", "Au", "Au", "Au", "Au", "Au", "Au", "Au", "Au", "Au", "Au", "Au", "Au", "Au", "Au", "Au", "Au", "Au", "Au", "Au", "Au", "Au", "Au", "Au", "Au", "Au", "Au", "Au", "Au", "Au", "Au", "Au", "Au", "Au", "Au", "Au", "Au", "Au", "Au", "Au", "Au", "Au", "Au", "Au", "Au", "Au", "Au", "Au", "Au", "Au", "Au", "Au", "Au", "Au", "Au", "Au", "Au", "Au", "Au", "Au", "Au", "Au", "Au", "Au", "Au", "Au", "Au", "Au", "Au", "Au", "Au", "Au", "Au", "Au", "Au", "Au", "Au", "Au", "Au", "Au", "Au", "Au", "Au", "Au"], "cell": [[12.3729, 0.0, 0.0], [0.0, 12.3729, 0.0], [0.0, 0.0, 12.3729]], "positions": [[0.001141, 0.002503, 0.005775], [0.001141, 2.029306, 2.032578], [2.027945, 0.002503, 2.032578], [2.027945, 2.029306, 0.005775], [0.001141, 0.002503, 4.176912], [0.001141, 2.082005, 6.192225], [2.080643, 0.002503, 6.192225], [2.057794, 2.059156, 4.122712], [0.001141, 0.002503, 8.207538], [0.001141, 2.029306, 10.351872], [2.027945, 0.002503, 10.351872], [2.057794, 2.059156, 8.261739], [0.001141, 4.17364, 0.005775], [0.001141, 6.188953, 2.085277], [2.057794, 4.11944, 2.062428], [2.080643, 6.188953, 0.005775], [0.001141, 4.111774, 4.115046], [0.001141, 6.188953, 6.192225], [2.063522, 4.128138, 6.192225], [2.063522, 6.188953, 4.13141], [0.001141, 4.111774, 8.269404], [0.001141, 6.188953, 10.299174], [2.057794, 4.11944, 10.322023], [2.063522, 6.188953, 8.25304], [0.001141, 8.204266, 0.005775], [0.001141, 10.3486, 2.032578], [2.057794, 8.258467, 2.062428], [2.027945, 10.3486, 0.005775], [0.001141, 8.266132, 4.115046], [0.001141, 10.295902, 6.192225], [2.063522, 8.249768, 6.192225], [2.057794, 10.318751, 4.122712], [0.001141, 8.266132, 8.269404], [0.001141, 10.3486, 10.351872], [2.057794, 8.258467, 10.322023], [2.057794, 10.318751, 8.261739], [4.172279, 0.002503, 0.005775], [4.118078, 2.059156, 2.062428], [6.187591, 0.002503, 2.085277], [6.187591, 2.082005, 0.005775], [4.110413, 0.002503, 4.115046], [4.126777, 2.064884, 6.192225], [6.187591, 0.002503, 6.192225], [6.187591, 2.064884, 4.13141], [4.110413, 0.002503, 8.269404], [4.118078, 2.059156, 10.322023], [6.187591, 0.002503, 10.299174], [6.187591, 2.064884, 8.25304], [4.110413, 4.111774, 0.005775], [4.126777, 6.188953, 2.068156], [6.187591, 4.128138, 2.068156], [6.187591, 6.188953, 0.005775], [4.121776, 4.123137, 4.126409], [4.126067, 6.188953, 6.192225], [6.187591, 4.127429, 6.192225], [6.187591, 6.188953, 4.130701], [4.121776, 4.123137, 8.258041], [4.126777, 6.188953, 10.316294], [6.187591, 4.128138, 10.316294], [6.187591, 6.188953, 8.253749], [4.110413, 8.266132, 0.005775], [4.118078, 10.318751, 2.062428], [6.187591, 8.249768, 2.068156], [6.187591, 10.295902, 0.005775], [4.121776, 8.254769, 4.126409], [4.126777, 10.313022, 6.192225], [6.187591, 8.250477, 6.192225], [6.187591, 10.313022, 4.13141], [4.121776, 8.254769, 8.258041], [4.118078, 10.318751, 10.322023], [6.187591, 8.249768, 10.316294], [6.187591, 10.313022, 8.25304], [8.202904, 0.002503, 0.005775], [8.257105, 2.059156, 2.062428], [10.347238, 0.002503, 2.032578], [10.347238, 2.029306, 0.005775], [8.26477, 0.002503, 4.115046], [8.248406, 2.064884, 6.192225], [10.29454, 0.002503, 6.192225], [10.317389, 2.059156, 4.122712], [8.26477, 0.002503, 8.269404], [8.257105, 2.059156, 10.322023], [10.347238, 0.002503, 10.351872], [10.317389, 2.059156, 8.261739], [8.26477, 4.111774, 0.005775], [8.248406, 6.188953, 2.068156], [10.317389, 4.11944, 2.062428], [10.29454, 6.188953, 0.005775], [8.253407, 4.123137, 4.126409], [8.249115, 6.188953, 6.192225], [10.31166, 4.128138, 6.192225], [10.31166, 6.188953, 4.13141], [8.253407, 4.123137, 8.258041], [8.248406, 6.188953, 10.316294], [10.317389, 4.11944, 10.322023], [10.31166, 6.188953, 8.25304], [8.26477, 8.266132, 0.005775], [8.257105, 10.318751, 2.062428], [10.317389, 8.258467, 2.062428], [10.347238, 10.3486, 0.005775], [8.253407, 8.254769, 4.126409], [8.248406, 10.313022, 6.192225], [10.31166, 8.249768, 6.192225], [10.317389, 10.318751, 4.122712], [8.253407, 8.254769, 8.258041], [8.257105, 10.318751, 10.322023], [10.317389, 8.258467, 10.322023], [10.317389, 10.318751, 8.261739]]}, "relaxed_by_dft_angstrom": {"symbols": ["Re", "Au", "Au", "Au", "Au", "Au", "Au", "Au", "Au", "Au", "Au", "Au", "Au", "Au", "Au", "Au", "Au", "Au", "Au", "Au", "Au", "Au", "Au", "Au", "Au", "Au", "Au", "Au", "Au", "Au", "Au", "Au", "Au", "Au", "Au", "Au", "Au", "Au", "Au", "Au", "Au", "Au", "Au", "Au", "Au", "Au", "Au", "Au", "Au", "Au", "Au", "Au", "Au", "Au", "Au", "Au", "Au", "Au", "Au", "Au", "Au", "Au", "Au", "Au", "Au", "Au", "Au", "Au", "Au", "Au", "Au", "Au", "Au", "Au", "Au", "Au", "Au", "Au", "Au", "Au", "Au", "Au", "Au", "Au", "Au", "Au", "Au", "Au", "Au", "Au", "Au", "Au", "Au", "Au", "Au", "Au", "Au", "Au", "Au", "Au", "Au", "Au", "Au", "Au", "Au", "Au", "Au", "Au"], "cell": [[12.3729, 0.0, 0.0], [0.0, 12.3729, 0.0], [0.0, 0.0, 12.3729]], "positions": [[0.001141, 0.002503, 0.005775], [0.001141, 2.029306, 2.032578], [2.027944, 0.002503, 2.032578], [2.027944, 2.029306, 0.005775], [0.001141, 0.002503, 4.176912], [0.001141, 2.082005, 6.192225], [2.080643, 0.002503, 6.192225], [2.057794, 2.059156, 4.122712], [0.001141, 0.002503, 8.207538], [0.001141, 2.029306, 10.351872], [2.027944, 0.002503, 10.351872], [2.057794, 2.059156, 8.261739], [0.001141, 4.17364, 0.005775], [0.001141, 6.188953, 2.085277], [2.057794, 4.11944, 2.062428], [2.080643, 6.188953, 0.005775], [0.001141, 4.111774, 4.115046], [0.001141, 6.188953, 6.192225], [2.063522, 4.128138, 6.192225], [2.063522, 6.188953, 4.13141], [0.001141, 4.111774, 8.269404], [0.001141, 6.188953, 10.299174], [2.057794, 4.11944, 10.322023], [2.063522, 6.188953, 8.25304], [0.001141, 8.204266, 0.005775], [0.001141, 10.3486, 2.032578], [2.057794, 8.258467, 2.062428], [2.027944, 10.3486, 0.005775], [0.001141, 8.266132, 4.115046], [0.001141, 10.295902, 6.192225], [2.063522, 8.249768, 6.192225], [2.057794, 10.318751, 4.122712], [0.001141, 8.266132, 8.269404], [0.001141, 10.3486, 10.351872], [2.057794, 8.258467, 10.322023], [2.057794, 10.318751, 8.261739], [4.172278, 0.002503, 0.005775], [4.118078, 2.059156, 2.062428], [6.187591, 0.002503, 2.085277], [6.187591, 2.082005, 0.005775], [4.110412, 0.002503, 4.115046], [4.126776, 2.064884, 6.192225], [6.187591, 0.002503, 6.192225], [6.187591, 2.064884, 4.13141], [4.110412, 0.002503, 8.269404], [4.118078, 2.059156, 10.322023], [6.187591, 0.002503, 10.299174], [6.187591, 2.064884, 8.25304], [4.110412, 4.111774, 0.005775], [4.126776, 6.188953, 2.068156], [6.187591, 4.128138, 2.068156], [6.187591, 6.188953, 0.005775], [4.121775, 4.123137, 4.126409], [4.126067, 6.188953, 6.192225], [6.187591, 4.127429, 6.192225], [6.187591, 6.188953, 4.130701], [4.121775, 4.123137, 8.258041], [4.126776, 6.188953, 10.316294], [6.187591, 4.128138, 10.316294], [6.187591, 6.188953, 8.253749], [4.110412, 8.266132, 0.005775], [4.118078, 10.318751, 2.062428], [6.187591, 8.249768, 2.068156], [6.187591, 10.295902, 0.005775], [4.121775, 8.254769, 4.126409], [4.126776, 10.313022, 6.192225], [6.187591, 8.250477, 6.192225], [6.187591, 10.313022, 4.13141], [4.121775, 8.254769, 8.258041], [4.118078, 10.318751, 10.322023], [6.187591, 8.249768, 10.316294], [6.187591, 10.313022, 8.25304], [8.202904, 0.002503, 0.005775], [8.257105, 2.059156, 2.062428], [10.347238, 0.002503, 2.032578], [10.347238, 2.029306, 0.005775], [8.26477, 0.002503, 4.115046], [8.248406, 2.064884, 6.192225], [10.29454, 0.002503, 6.192225], [10.317389, 2.059156, 4.122712], [8.26477, 0.002503, 8.269404], [8.257105, 2.059156, 10.322023], [10.347238, 0.002503, 10.351872], [10.317389, 2.059156, 8.261739], [8.26477, 4.111774, 0.005775], [8.248406, 6.188953, 2.068156], [10.317389, 4.11944, 2.062428], [10.29454, 6.188953, 0.005775], [8.253407, 4.123137, 4.126409], [8.249115, 6.188953, 6.192225], [10.31166, 4.128138, 6.192225], [10.31166, 6.188953, 4.13141], [8.253407, 4.123137, 8.258041], [8.248406, 6.188953, 10.316294], [10.317389, 4.11944, 10.322023], [10.31166, 6.188953, 8.25304], [8.26477, 8.266132, 0.005775], [8.257105, 10.318751, 2.062428], [10.317389, 8.258467, 2.062428], [10.347238, 10.3486, 0.005775], [8.253407, 8.254769, 4.126409], [8.248406, 10.313022, 6.192225], [10.31166, 8.249768, 6.192225], [10.317389, 10.318751, 4.122712], [8.253407, 8.254769, 8.258041], [8.257105, 10.318751, 10.322023], [10.317389, 8.258467, 10.322023], [10.317389, 10.318751, 8.261739]]}}, {"cell": "clean Σ9(221) tilt boundary", "k_mesh": [4, 4, 2], "energy_eV": -1263693.6479817806, "stress_GPa": [[1.8215, -0.0, -0.0], [-0.0, 0.8446, -0.0224], [-0.0, -0.0224, 0.1522]], "total_site_moment_bohr_magnetons": 0.0, "start_made_by": "relaxation in the learned potential PET-OMat", "start_angstrom": {"symbols": ["Au", "Au", "Au", "Au", "Au", "Au", "Au", "Au", "Au", "Au", "Au", "Au", "Au", "Au", "Au", "Au", "Au", "Au", "Au", "Au", "Au", "Au", "Au", "Au", "Au", "Au", "Au", "Au", "Au", "Au", "Au", "Au", "Au", "Au", "Au", "Au", "Au", "Au", "Au", "Au", "Au", "Au", "Au", "Au", "Au", "Au", "Au", "Au", "Au", "Au", "Au", "Au", "Au", "Au", "Au", "Au", "Au", "Au", "Au", "Au", "Au", "Au", "Au", "Au", "Au", "Au", "Au", "Au", "Au", "Au", "Au", "Au", "Au", "Au", "Au", "Au", "Au", "Au", "Au", "Au", "Au", "Au", "Au", "Au", "Au", "Au", "Au", "Au", "Au", "Au", "Au", "Au", "Au", "Au", "Au", "Au"], "cell": [[8.748961, -0.0, -0.0], [-0.0, 8.748961, -0.0], [-0.0, 0.874896, 22.723757]], "positions": [[0.733412, 8.960013, 17.651786], [2.191572, 2.654693, 18.190773], [0.733412, 5.008933, 18.8799], [2.191572, 7.443583, 19.701152], [0.733412, 1.157521, 20.371398], [2.191572, 3.588873, 20.951993], [0.733412, 5.997183, 21.730097], [2.191572, 8.419217, 22.417087], [0.733412, 1.274692, 0.333305], [2.191572, 3.696726, 1.020296], [0.733412, 6.105035, 1.798399], [2.191572, 8.536388, 2.378995], [0.733412, 2.250326, 3.049241], [2.191572, 4.684976, 3.870492], [0.733412, 7.039216, 4.559619], [2.191572, 0.733896, 5.098607], [2.191572, 6.579051, 16.989356], [0.733412, 2.227644, 15.759791], [2.191572, 4.598527, 15.063931], [0.733412, 7.06246, 14.569688], [2.191572, 0.665099, 13.858661], [0.733412, 3.07793, 13.030464], [2.191572, 5.591557, 12.386317], [0.733412, 8.031318, 11.790418], [2.191572, 1.662591, 10.959975], [0.733412, 4.102352, 10.364076], [2.191572, 6.615979, 9.719929], [0.733412, 9.02881, 8.891731], [2.191572, 2.631449, 8.180705], [0.733412, 5.095382, 7.686462], [2.191572, 7.466265, 6.990602], [0.733412, 3.114858, 5.761037], [3.649732, 8.960013, 17.651786], [5.107893, 2.654693, 18.190773], [3.649732, 5.008933, 18.8799], [5.107893, 7.443583, 19.701152], [3.649732, 1.157521, 20.371398], [5.107893, 3.588873, 20.951993], [3.649732, 5.997183, 21.730097], [5.107893, 8.419217, 22.417087], [3.649732, 1.274692, 0.333305], [5.107893, 3.696726, 1.020296], [3.649732, 6.105035, 1.798399], [5.107893, 8.536388, 2.378995], [3.649732, 2.250326, 3.049241], [5.107893, 4.684976, 3.870492], [3.649732, 7.039216, 4.559619], [5.107893, 0.733896, 5.098607], [5.107893, 6.579051, 16.989356], [3.649732, 2.227644, 15.759791], [5.107893, 4.598527, 15.063931], [3.649732, 7.06246, 14.569688], [5.107893, 0.665099, 13.858661], [3.649732, 3.07793, 13.030464], [5.107893, 5.591557, 12.386317], [3.649732, 8.031318, 11.790418], [5.107893, 1.662591, 10.959975], [3.649732, 4.102352, 10.364076], [5.107893, 6.615979, 9.719929], [3.649732, 9.02881, 8.891731], [5.107893, 2.631449, 8.180705], [3.649732, 5.095382, 7.686462], [5.107893, 7.466265, 6.990602], [3.649732, 3.114858, 5.761037], [6.566053, 8.960013, 17.651786], [8.024213, 2.654693, 18.190773], [6.566053, 5.008933, 18.8799], [8.024213, 7.443583, 19.701152], [6.566053, 1.157521, 20.371398], [8.024213, 3.588873, 20.951993], [6.566053, 5.997183, 21.730097], [8.024213, 8.419217, 22.417087], [6.566053, 1.274692, 0.333305], [8.024213, 3.696726, 1.020296], [6.566053, 6.105035, 1.798399], [8.024213, 8.536388, 2.378995], [6.566053, 2.250326, 3.049241], [8.024213, 4.684976, 3.870492], [6.566053, 7.039216, 4.559619], [8.024213, 0.733896, 5.098607], [8.024213, 6.579051, 16.989356], [6.566053, 2.227644, 15.759791], [8.024213, 4.598527, 15.063931], [6.566053, 7.06246, 14.569688], [8.024213, 0.665099, 13.858661], [6.566053, 3.07793, 13.030464], [8.024213, 5.591557, 12.386317], [6.566053, 8.031318, 11.790418], [8.024213, 1.662591, 10.959975], [6.566053, 4.102352, 10.364076], [8.024213, 6.615979, 9.719929], [6.566053, 9.02881, 8.891731], [8.024213, 2.631449, 8.180705], [6.566053, 5.095382, 7.686462], [8.024213, 7.466265, 6.990602], [6.566053, 3.114858, 5.761037]]}, "relaxed_by_dft_angstrom": {"symbols": ["Au", "Au", "Au", "Au", "Au", "Au", "Au", "Au", "Au", "Au", "Au", "Au", "Au", "Au", "Au", "Au", "Au", "Au", "Au", "Au", "Au", "Au", "Au", "Au", "Au", "Au", "Au", "Au", "Au", "Au", "Au", "Au", "Au", "Au", "Au", "Au", "Au", "Au", "Au", "Au", "Au", "Au", "Au", "Au", "Au", "Au", "Au", "Au", "Au", "Au", "Au", "Au", "Au", "Au", "Au", "Au", "Au", "Au", "Au", "Au", "Au", "Au", "Au", "Au", "Au", "Au", "Au", "Au", "Au", "Au", "Au", "Au", "Au", "Au", "Au", "Au", "Au", "Au", "Au", "Au", "Au", "Au", "Au", "Au", "Au", "Au", "Au", "Au", "Au", "Au", "Au", "Au", "Au", "Au", "Au", "Au"], "cell": [[8.748961, 0.0, 0.0], [0.0, 8.748961, 0.0], [0.0, 0.874896, 22.723757]], "positions": [[0.733412, 8.955521, 17.629233], [2.191572, 2.656861, 18.177018], [0.733412, 5.007063, 18.882518], [2.191572, 7.455437, 19.694462], [0.733412, 1.166417, 20.348328], [2.191572, 3.591299, 20.96301], [0.733412, 6.002419, 21.722182], [2.191572, 8.431066, 22.413244], [0.733412, 1.262843, 0.337149], [2.191572, 3.69149, 1.02821], [0.733412, 6.10261, 1.787383], [2.191572, 8.527492, 2.402065], [0.733412, 2.238472, 3.055931], [2.191572, 4.686846, 3.867875], [0.733412, 7.037048, 4.573375], [2.191572, 0.738388, 5.12116], [2.191572, 6.568374, 16.993431], [0.733412, 2.22723, 15.748321], [2.191572, 4.59751, 15.075037], [0.733412, 7.068918, 14.577137], [2.191572, 0.666951, 13.856788], [0.733412, 3.088457, 13.025806], [2.191572, 5.590352, 12.39871], [0.733412, 8.030089, 11.785881], [2.191572, 1.66382, 10.964511], [0.733412, 4.103557, 10.351683], [2.191572, 6.605452, 9.724587], [0.733412, 9.026958, 8.893605], [2.191572, 2.624991, 8.173255], [0.733412, 5.096399, 7.675355], [2.191572, 7.466679, 7.002071], [0.733412, 3.125535, 5.756962], [3.649732, 8.955521, 17.629233], [5.107893, 2.656861, 18.177018], [3.649732, 5.007063, 18.882518], [5.107893, 7.455437, 19.694462], [3.649732, 1.166417, 20.348328], [5.107893, 3.591299, 20.96301], [3.649732, 6.002419, 21.722182], [5.107893, 8.431066, 22.413244], [3.649732, 1.262843, 0.337149], [5.107893, 3.69149, 1.02821], [3.649732, 6.10261, 1.787383], [5.107893, 8.527492, 2.402065], [3.649732, 2.238472, 3.055931], [5.107893, 4.686846, 3.867875], [3.649732, 7.037048, 4.573375], [5.107893, 0.738388, 5.12116], [5.107893, 6.568374, 16.993431], [3.649732, 2.22723, 15.748321], [5.107893, 4.59751, 15.075037], [3.649732, 7.068918, 14.577137], [5.107893, 0.666951, 13.856788], [3.649732, 3.088457, 13.025806], [5.107893, 5.590352, 12.39871], [3.649732, 8.030089, 11.785881], [5.107893, 1.66382, 10.964511], [3.649732, 4.103557, 10.351683], [5.107893, 6.605452, 9.724587], [3.649732, 9.026958, 8.893605], [5.107893, 2.624991, 8.173255], [3.649732, 5.096399, 7.675355], [5.107893, 7.466679, 7.002071], [3.649732, 3.125535, 5.756962], [6.566053, 8.955521, 17.629233], [8.024213, 2.656861, 18.177018], [6.566053, 5.007063, 18.882518], [8.024213, 7.455437, 19.694462], [6.566053, 1.166417, 20.348328], [8.024213, 3.591299, 20.96301], [6.566053, 6.002419, 21.722182], [8.024213, 8.431066, 22.413244], [6.566053, 1.262843, 0.337149], [8.024213, 3.69149, 1.02821], [6.566053, 6.10261, 1.787383], [8.024213, 8.527492, 2.402065], [6.566053, 2.238472, 3.055931], [8.024213, 4.686846, 3.867875], [6.566053, 7.037048, 4.573375], [8.024213, 0.738388, 5.12116], [8.024213, 6.568374, 16.993431], [6.566053, 2.22723, 15.748321], [8.024213, 4.59751, 15.075037], [6.566053, 7.068918, 14.577137], [8.024213, 0.666951, 13.856788], [6.566053, 3.088457, 13.025806], [8.024213, 5.590352, 12.39871], [6.566053, 8.030089, 11.785881], [8.024213, 1.66382, 10.964511], [6.566053, 4.103557, 10.351683], [8.024213, 6.605452, 9.724587], [6.566053, 9.026958, 8.893605], [8.024213, 2.624991, 8.173255], [6.566053, 5.096399, 7.675355], [8.024213, 7.466679, 7.002071], [6.566053, 3.125535, 5.756962]]}}, {"cell": "Σ9(221) tilt boundary with one Re", "site": "in place of one Au, 0.0 Å from site 9, with like sites only 2.92 Å apart, 12 neighbours at 2.81–2.90 Å and the next at 4.09, +1.9 µB", "energy_from_the_grain_eV": 0.017, "dft_version": "0.2.0", "k_mesh": [4, 4, 2], "energy_eV": -1261408.3768028822, "stress_GPa": [[1.8896, -0.0, -0.0], [-0.0, 1.0237, -0.072], [-0.0, -0.072, 0.2683]], "total_site_moment_bohr_magnetons": 2.26, "start_made_by": "relaxation in the learned potential PET-OMat", "start_angstrom": {"symbols": ["Au", "Au", "Au", "Au", "Au", "Au", "Au", "Au", "Au", "Au", "Au", "Au", "Au", "Au", "Au", "Au", "Au", "Au", "Au", "Au", "Au", "Au", "Au", "Au", "Au", "Au", "Au", "Au", "Au", "Au", "Au", "Au", "Au", "Au", "Au", "Au", "Au", "Au", "Au", "Au", "Au", "Au", "Au", "Au", "Au", "Au", "Au", "Au", "Au", "Au", "Au", "Au", "Au", "Au", "Au", "Au", "Au", "Au", "Au", "Au", "Au", "Au", "Au", "Au", "Au", "Au", "Au", "Re", "Au", "Au", "Au", "Au", "Au", "Au", "Au", "Au", "Au", "Au", "Au", "Au", "Au", "Au", "Au", "Au", "Au", "Au", "Au", "Au", "Au", "Au", "Au", "Au", "Au", "Au", "Au", "Au"], "cell": [[8.748961, 0.0, 0.0], [0.0, 8.748961, 0.0], [0.0, 0.874896, 22.723757]], "positions": [[0.700851, 8.963995, 17.694654], [2.176785, 2.693012, 18.183838], [0.715722, 5.085527, 18.933215], [2.161035, 7.475393, 19.695035], [0.71254, 1.117356, 20.361863], [2.176493, 3.577544, 20.951351], [0.711849, 6.034963, 21.685634], [2.217841, 8.442558, 22.452455], [0.738188, 1.262689, 0.345095], [2.18451, 3.709508, 0.998365], [0.736797, 6.106702, 1.779746], [2.190717, 8.546423, 2.423406], [0.734659, 2.253748, 3.052884], [2.194202, 4.697582, 3.86474], [0.733178, 7.045176, 4.572181], [2.189637, 0.751228, 5.136064], [2.211295, 6.578772, 16.973489], [0.742912, 2.200022, 15.760347], [2.192168, 4.582534, 15.078447], [0.726224, 7.049675, 14.582071], [2.188654, 0.655308, 13.866391], [0.73095, 3.079975, 13.037804], [2.192575, 5.578773, 12.399131], [0.733217, 8.023459, 11.789576], [2.191278, 1.657995, 10.967361], [0.733733, 4.09812, 10.359046], [2.193069, 6.603891, 9.730231], [0.733693, 9.025285, 8.893799], [2.191314, 2.620563, 8.168739], [0.734042, 5.096855, 7.685353], [2.192878, 7.462497, 7.003045], [0.732667, 3.14209, 5.753213], [3.650677, 8.968278, 17.656415], [5.124568, 2.693012, 18.183838], [3.650677, 5.030979, 18.894071], [5.140318, 7.475393, 19.695035], [3.650677, 1.163439, 20.359475], [5.124861, 3.577544, 20.951351], [3.650677, 6.010149, 21.697478], [5.083512, 8.442558, 22.452455], [3.650677, 1.288449, 0.337867], [5.116844, 3.709508, 0.998365], [3.650677, 6.100966, 1.7926], [5.110636, 8.546423, 2.423406], [3.650677, 2.256812, 3.051455], [5.107151, 4.697582, 3.86474], [3.650677, 7.053381, 4.571895], [5.111716, 0.751228, 5.136064], [5.090058, 6.578772, 16.973489], [3.650677, 2.212165, 15.767798], [5.109185, 4.582534, 15.078447], [3.650677, 7.053611, 14.560519], [5.112699, 0.655308, 13.866391], [3.650677, 3.073327, 13.034687], [5.108778, 5.578773, 12.399131], [3.650677, 8.028347, 11.791879], [5.110075, 1.657995, 10.967361], [3.650677, 4.090712, 10.354555], [5.108284, 6.603891, 9.730231], [3.650677, 9.024556, 8.894556], [5.110039, 2.620563, 8.168739], [3.650677, 5.095562, 7.68566], [5.108475, 7.462497, 7.003045], [3.650677, 3.136983, 5.755015], [6.600502, 8.963995, 17.694654], [8.025157, 2.763209, 18.140851], [6.585631, 5.085527, 18.933215], [8.025157, 7.46922, 19.709009], [6.588814, 1.117356, 20.361863], [8.025157, 3.543443, 20.969632], [6.589504, 6.034963, 21.685634], [8.025157, 8.420598, 22.405802], [6.563166, 1.262689, 0.345095], [8.025157, 3.699454, 1.010728], [6.564556, 6.106702, 1.779746], [8.025157, 8.530299, 2.403556], [6.566694, 2.253748, 3.052884], [8.025157, 4.696141, 3.857238], [6.568175, 7.045176, 4.572181], [8.025157, 0.749206, 5.127662], [8.025157, 6.603721, 17.028428], [6.558441, 2.200022, 15.760347], [8.025157, 4.59342, 15.116707], [6.57513, 7.049675, 14.582071], [8.025157, 0.657487, 13.864511], [6.570403, 3.079975, 13.037804], [8.025157, 5.577313, 12.414888], [6.568136, 8.023459, 11.789576], [8.025157, 1.659959, 10.968437], [6.56762, 4.09812, 10.359046], [8.025157, 6.602953, 9.732826], [6.56766, 9.025285, 8.893799], [8.025157, 2.623787, 8.172176], [6.567311, 5.096855, 7.685353], [8.025157, 7.465318, 7.002103], [6.568686, 3.14209, 5.753213]]}, "relaxed_by_dft_angstrom": {"symbols": ["Au", "Au", "Au", "Au", "Au", "Au", "Au", "Au", "Au", "Au", "Au", "Au", "Au", "Au", "Au", "Au", "Au", "Au", "Au", "Au", "Au", "Au", "Au", "Au", "Au", "Au", "Au", "Au", "Au", "Au", "Au", "Au", "Au", "Au", "Au", "Au", "Au", "Au", "Au", "Au", "Au", "Au", "Au", "Au", "Au", "Au", "Au", "Au", "Au", "Au", "Au", "Au", "Au", "Au", "Au", "Au", "Au", "Au", "Au", "Au", "Au", "Au", "Au", "Au", "Au", "Au", "Au", "Re", "Au", "Au", "Au", "Au", "Au", "Au", "Au", "Au", "Au", "Au", "Au", "Au", "Au", "Au", "Au", "Au", "Au", "Au", "Au", "Au", "Au", "Au", "Au", "Au", "Au", "Au", "Au", "Au"], "cell": [[8.748961, 0.0, 0.0], [0.0, 8.748961, 0.0], [0.0, 0.874896, 22.723757]], "positions": [[0.703881, 8.974734, 17.700578], [2.177505, 2.690236, 18.188368], [0.72241, 5.080181, 18.924864], [2.172271, 7.469828, 19.700105], [0.716562, 1.123757, 20.370271], [2.180921, 3.584686, 20.953517], [0.714151, 6.034496, 21.691181], [2.213335, 8.44001, 22.452024], [0.736542, 1.271432, 0.343186], [2.182864, 3.711175, 1.003164], [0.736607, 6.112119, 1.788526], [2.194183, 8.542234, 2.413661], [0.734861, 2.255735, 3.04846], [2.191256, 4.692559, 3.868142], [0.732459, 7.046096, 4.570594], [2.191242, 0.746037, 5.127542], [2.209678, 6.592015, 16.975108], [0.74597, 2.199939, 15.756819], [2.192407, 4.584803, 15.085227], [0.727739, 7.050462, 14.57967], [2.192041, 0.65203, 13.8625], [0.731956, 3.078628, 13.03779], [2.190942, 5.577006, 12.399184], [0.732532, 8.023001, 11.789379], [2.19346, 1.656293, 10.968751], [0.734806, 4.095923, 10.358821], [2.191849, 6.601922, 9.727066], [0.734679, 9.022244, 8.896904], [2.191231, 2.617907, 8.17183], [0.732368, 5.094013, 7.681712], [2.192295, 7.460294, 6.999856], [0.73301, 3.131998, 5.753317], [3.650677, 8.978529, 17.664162], [5.123848, 2.690236, 18.188368], [3.650677, 5.025364, 18.88808], [5.129083, 7.469828, 19.700105], [3.650677, 1.167224, 20.372897], [5.120432, 3.584686, 20.953517], [3.650677, 6.011874, 21.713344], [5.088019, 8.44001, 22.452024], [3.650677, 1.294731, 0.343092], [5.118489, 3.711175, 1.003164], [3.650677, 6.095993, 1.801457], [5.10717, 8.542234, 2.413661], [3.650677, 2.256098, 3.055065], [5.110097, 4.692559, 3.868142], [3.650677, 7.04429, 4.572998], [5.110111, 0.746037, 5.127542], [5.091675, 6.592015, 16.975108], [3.650677, 2.213575, 15.766225], [5.108946, 4.584803, 15.085227], [3.650677, 7.046725, 14.558472], [5.109313, 0.65203, 13.8625], [3.650677, 3.075028, 13.03735], [5.110412, 5.577006, 12.399184], [3.650677, 8.021996, 11.789303], [5.107893, 1.656293, 10.968751], [3.650677, 4.093473, 10.357294], [5.109504, 6.601922, 9.727066], [3.650677, 9.020388, 8.893844], [5.110123, 2.617907, 8.17183], [3.650677, 5.0904, 7.685844], [5.109058, 7.460294, 6.999856], [3.650677, 3.128417, 5.755823], [6.597472, 8.974734, 17.700578], [8.025157, 2.778273, 18.127698], [6.578944, 5.080181, 18.924864], [8.025157, 7.466903, 19.691955], [6.584791, 1.123757, 20.370271], [8.025157, 3.546369, 20.95954], [6.587203, 6.034496, 21.691181], [8.025157, 8.422344, 22.404369], [6.564811, 1.271432, 0.343186], [8.025157, 3.71313, 1.01106], [6.564746, 6.112119, 1.788526], [8.025157, 8.536946, 2.395309], [6.566493, 2.255735, 3.04846], [8.025157, 4.69624, 3.864756], [6.568894, 7.046096, 4.570594], [8.025157, 0.746614, 5.120953], [8.025157, 6.605401, 17.021606], [6.555383, 2.199939, 15.756819], [8.025157, 4.592697, 15.113512], [6.573614, 7.050462, 14.57967], [8.025157, 0.659232, 13.863245], [6.569397, 3.078628, 13.03779], [8.025157, 5.575784, 12.410913], [6.568822, 8.023001, 11.789379], [8.025157, 1.658282, 10.967042], [6.566547, 4.095923, 10.358821], [8.025157, 6.600142, 9.730556], [6.566675, 9.022244, 8.896904], [8.025157, 2.622414, 8.173109], [6.568985, 5.094013, 7.681712], [8.025157, 7.469216, 7.000508], [6.568344, 3.131998, 5.753317]]}}, {"cell": "Σ9(221) tilt boundary with one Re", "site": "in place of one Au, 0.1 Å from site 4, with like sites only 2.92 Å apart, 11 neighbours at 2.81–2.91 Å and the next at 3.77, +2.1 µB", "energy_from_the_grain_eV": 0.108, "dft_version": "0.2.0", "k_mesh": [4, 4, 2], "energy_eV": -1261408.2856367028, "stress_GPa": [[1.9083, -0.0, -0.0], [-0.0, 0.9057, -0.0651], [-0.0, -0.0651, 0.229]], "total_site_moment_bohr_magnetons": 2.52, "start_made_by": "relaxation in the learned potential PET-OMat", "start_angstrom": {"symbols": ["Au", "Au", "Au", "Au", "Au", "Au", "Au", "Au", "Au", "Au", "Au", "Au", "Au", "Au", "Au", "Au", "Au", "Au", "Au", "Au", "Au", "Au", "Au", "Au", "Au", "Au", "Au", "Au", "Re", "Au", "Au", "Au", "Au", "Au", "Au", "Au", "Au", "Au", "Au", "Au", "Au", "Au", "Au", "Au", "Au", "Au", "Au", "Au", "Au", "Au", "Au", "Au", "Au", "Au", "Au", "Au", "Au", "Au", "Au", "Au", "Au", "Au", "Au", "Au", "Au", "Au", "Au", "Au", "Au", "Au", "Au", "Au", "Au", "Au", "Au", "Au", "Au", "Au", "Au", "Au", "Au", "Au", "Au", "Au", "Au", "Au", "Au", "Au", "Au", "Au", "Au", "Au", "Au", "Au", "Au", "Au"], "cell": [[8.748961, 0.0, 0.0], [0.0, 8.748961, 0.0], [0.0, 0.874896, 22.723757]], "positions": [[0.734927, 8.961196, 17.630699], [2.192516, 2.660282, 18.178157], [0.734469, 5.008926, 18.88832], [2.192516, 7.45404, 19.702482], [0.735321, 1.162386, 20.353567], [2.192516, 3.586534, 20.968343], [0.735974, 5.994418, 21.735075], [2.192516, 8.420536, 22.426493], [0.733958, 1.257595, 0.345454], [2.192516, 3.672793, 1.044651], [0.733313, 6.072669, 1.804441], [2.192516, 8.522838, 2.401669], [0.729904, 2.240984, 3.086218], [2.192516, 4.652341, 3.909511], [0.724704, 7.018702, 4.553584], [2.192516, 0.70865, 5.110974], [2.192516, 6.571153, 16.999499], [0.736225, 2.232987, 15.746402], [2.192516, 4.610211, 15.070899], [0.735055, 7.082856, 14.586019], [2.192516, 0.689473, 13.831921], [0.731881, 3.105424, 13.025254], [2.192516, 5.614116, 12.389123], [0.729316, 8.039044, 11.788116], [2.192516, 1.657286, 10.947168], [0.757719, 4.102724, 10.342929], [2.192516, 6.722634, 9.722548], [0.773419, 9.144816, 8.754708], [2.192516, 2.754575, 8.302635], [0.752769, 5.122299, 7.701895], [2.192516, 7.42744, 6.96001], [0.78412, 3.059774, 5.871539], [3.650105, 8.961196, 17.630699], [5.109217, 2.661136, 18.176662], [3.650564, 5.008926, 18.88832], [5.107315, 7.453744, 19.701571], [3.649711, 1.162386, 20.353567], [5.109017, 3.587067, 20.964811], [3.649058, 5.994418, 21.735075], [5.106927, 8.419938, 22.421796], [3.651075, 1.257595, 0.345454], [5.109178, 3.678567, 1.03772], [3.651719, 6.072669, 1.804441], [5.10867, 8.513206, 2.397262], [3.655129, 2.240984, 3.086218], [5.097084, 4.644838, 3.924863], [3.660328, 7.018702, 4.553584], [5.113601, 0.735258, 5.10163], [5.110255, 6.575393, 16.996088], [3.648808, 2.232987, 15.746402], [5.111233, 4.608096, 15.073215], [3.649978, 7.082856, 14.586019], [5.107994, 0.67183, 13.852323], [3.653152, 3.105424, 13.025254], [5.096512, 5.581983, 12.367733], [3.655717, 8.039044, 11.788116], [5.117148, 1.641842, 10.981479], [3.627314, 4.102724, 10.342929], [5.09307, 6.667892, 9.707654], [3.611614, 9.144816, 8.754708], [5.084284, 2.69007, 8.225069], [3.632263, 5.122299, 7.701895], [5.112096, 7.477351, 6.991696], [3.600913, 3.059774, 5.871539], [6.566997, 8.961063, 17.63944], [8.024777, 2.661136, 18.176662], [6.566997, 5.010805, 18.885361], [8.026679, 7.453744, 19.701571], [6.566997, 1.162663, 20.3592], [8.024976, 3.587067, 20.964811], [6.566997, 5.9975, 21.731642], [8.027066, 8.419938, 22.421796], [6.566997, 1.256407, 0.346303], [8.024815, 3.678567, 1.03772], [6.566997, 6.072645, 1.806831], [8.025323, 8.513206, 2.397262], [6.566997, 2.241445, 3.070673], [8.03691, 4.644838, 3.924863], [6.566997, 7.01104, 4.567779], [8.020393, 0.735258, 5.10163], [8.023739, 6.575393, 16.996088], [6.566997, 2.224293, 15.746903], [8.022761, 4.608096, 15.073215], [6.566997, 7.067763, 14.566186], [8.025999, 0.67183, 13.852323], [6.566997, 3.098581, 13.029798], [8.037482, 5.581983, 12.367733], [6.566997, 8.015373, 11.782094], [8.016846, 1.641842, 10.981479], [6.566997, 4.107596, 10.355709], [8.040924, 6.667892, 9.707654], [6.566997, 9.072084, 8.867275], [8.049709, 2.69007, 8.225069], [6.566997, 5.124762, 7.689875], [8.021898, 7.477351, 6.991696], [6.566997, 3.102736, 5.804883]]}, "relaxed_by_dft_angstrom": {"symbols": ["Au", "Au", "Au", "Au", "Au", "Au", "Au", "Au", "Au", "Au", "Au", "Au", "Au", "Au", "Au", "Au", "Au", "Au", "Au", "Au", "Au", "Au", "Au", "Au", "Au", "Au", "Au", "Au", "Re", "Au", "Au", "Au", "Au", "Au", "Au", "Au", "Au", "Au", "Au", "Au", "Au", "Au", "Au", "Au", "Au", "Au", "Au", "Au", "Au", "Au", "Au", "Au", "Au", "Au", "Au", "Au", "Au", "Au", "Au", "Au", "Au", "Au", "Au", "Au", "Au", "Au", "Au", "Au", "Au", "Au", "Au", "Au", "Au", "Au", "Au", "Au", "Au", "Au", "Au", "Au", "Au", "Au", "Au", "Au", "Au", "Au", "Au", "Au", "Au", "Au", "Au", "Au", "Au", "Au", "Au", "Au"], "cell": [[8.748961, 0.0, 0.0], [0.0, 8.748961, 0.0], [0.0, 0.874896, 22.723757]], "positions": [[0.734678, 8.95771, 17.633663], [2.192516, 2.655924, 18.184931], [0.735528, 5.005611, 18.888204], [2.192516, 7.449751, 19.699925], [0.736278, 1.155942, 20.359259], [2.192516, 3.582504, 20.968942], [0.734387, 5.992303, 21.729497], [2.192516, 8.412884, 22.423975], [0.734762, 1.257153, 0.344407], [2.192516, 3.680688, 1.033027], [0.729948, 6.084681, 1.801222], [2.192516, 8.517102, 2.396643], [0.730364, 2.240525, 3.071715], [2.192516, 4.655668, 3.880689], [0.728038, 7.008946, 4.565607], [2.192516, 0.699078, 5.096821], [2.192516, 6.567727, 16.99747], [0.736757, 2.237626, 15.756792], [2.192516, 4.613207, 15.064593], [0.733778, 7.08662, 14.587974], [2.192516, 0.688433, 13.847106], [0.728193, 3.101145, 13.032332], [2.192516, 5.602643, 12.385006], [0.733469, 8.044531, 11.795035], [2.192516, 1.669636, 10.95986], [0.748085, 4.095598, 10.346238], [2.192516, 6.704013, 9.725944], [0.766569, 9.137955, 8.799936], [2.192516, 2.753198, 8.25623], [0.744522, 5.11124, 7.692916], [2.192516, 7.442399, 6.982488], [0.774003, 3.06213, 5.832731], [3.650355, 8.95771, 17.633663], [5.108037, 2.655155, 18.188007], [3.649505, 5.005611, 18.888204], [5.10885, 7.451685, 19.701145], [3.648755, 1.155942, 20.359259], [5.10586, 3.584286, 20.967496], [3.650646, 5.992303, 21.729497], [5.107361, 8.418559, 22.42029], [3.65027, 1.257153, 0.344407], [5.109535, 3.687945, 1.033236], [3.655084, 6.084681, 1.801222], [5.109336, 8.520122, 2.392875], [3.654668, 2.240525, 3.071715], [5.100197, 4.649449, 3.904286], [3.656995, 7.008946, 4.565607], [5.11414, 0.722986, 5.097231], [5.109941, 6.570002, 17.001613], [3.648275, 2.237626, 15.756792], [5.108581, 4.614786, 15.06858], [3.651255, 7.08662, 14.587974], [5.11101, 0.680634, 13.862767], [3.656839, 3.101145, 13.032332], [5.096252, 5.594948, 12.377685], [3.651564, 8.044531, 11.795035], [5.122857, 1.6505, 10.982449], [3.636948, 4.095598, 10.346238], [5.093809, 6.658779, 9.716172], [3.618463, 9.137955, 8.799936], [5.098565, 2.678998, 8.205696], [3.64051, 5.11124, 7.692916], [5.106145, 7.480732, 7.000495], [3.611029, 3.06213, 5.832731], [6.566997, 8.960443, 17.636014], [8.025957, 2.655155, 18.188007], [6.566997, 5.005668, 18.894849], [8.025144, 7.451685, 19.701145], [6.566997, 1.159959, 20.36169], [8.028134, 3.584286, 20.967496], [6.566997, 5.996984, 21.729168], [8.026633, 8.418559, 22.42029], [6.566997, 1.263858, 0.341339], [8.024458, 3.687945, 1.033236], [6.566997, 6.087213, 1.805756], [8.024657, 8.520122, 2.392875], [6.566997, 2.239295, 3.061778], [8.033797, 4.649449, 3.904286], [6.566997, 7.007925, 4.575426], [8.019854, 0.722986, 5.097231], [8.024053, 6.570002, 17.001613], [6.566997, 2.242968, 15.759141], [8.025412, 4.614786, 15.06858], [6.566997, 7.0835, 14.58213], [8.022984, 0.680634, 13.862767], [6.566997, 3.108036, 13.030402], [8.037741, 5.594948, 12.377685], [6.566997, 8.024674, 11.793291], [8.011137, 1.6505, 10.982449], [6.566997, 4.123217, 10.356204], [8.040185, 6.658779, 9.716172], [6.566997, 9.058793, 8.880117], [8.035429, 2.678998, 8.205696], [6.566997, 5.123063, 7.6794], [8.027848, 7.480732, 7.000495], [6.566997, 3.102664, 5.782168]]}}, {"cell": "Σ9(221) tilt boundary with one Re", "site": "in place of one Au, 0.0 Å from site 10, with like sites only 2.92 Å apart, 12 neighbours at 2.83–2.93 Å and the next at 4.12, +2.2 µB", "energy_from_the_grain_eV": 0.125, "dft_version": "0.2.0", "k_mesh": [4, 4, 2], "energy_eV": -1261408.2688606349, "stress_GPa": [[1.8716, -0.0, -0.0], [-0.0, 0.9759, -0.0634], [-0.0, -0.0634, 0.2777]], "total_site_moment_bohr_magnetons": 2.54, "start_made_by": "relaxation in the learned potential PET-OMat", "start_angstrom": {"symbols": ["Au", "Au", "Au", "Au", "Au", "Au", "Au", "Au", "Au", "Au", "Au", "Au", "Au", "Au", "Au", "Au", "Au", "Au", "Au", "Au", "Au", "Au", "Au", "Au", "Au", "Au", "Au", "Au", "Au", "Au", "Au", "Au", "Au", "Au", "Au", "Au", "Au", "Au", "Au", "Au", "Au", "Au", "Au", "Au", "Au", "Au", "Au", "Au", "Au", "Au", "Au", "Au", "Au", "Au", "Au", "Au", "Au", "Au", "Au", "Au", "Au", "Au", "Au", "Au", "Au", "Au", "Au", "Au", "Au", "Au", "Au", "Au", "Au", "Au", "Au", "Au", "Au", "Au", "Au", "Au", "Au", "Au", "Au", "Au", "Au", "Au", "Re", "Au", "Au", "Au", "Au", "Au", "Au", "Au", "Au", "Au"], "cell": [[8.748961, 0.0, 0.0], [0.0, 8.748961, 0.0], [0.0, 0.874896, 22.723757]], "positions": [[0.731247, 8.976579, 17.655665], [2.193972, 2.689708, 18.155963], [0.735448, 5.037264, 18.859722], [2.192203, 7.470181, 19.70446], [0.732557, 1.19296, 20.354542], [2.190229, 3.616932, 20.946647], [0.733265, 6.017335, 21.725223], [2.192477, 8.446011, 22.419777], [0.733123, 1.283058, 0.33747], [2.191625, 3.70456, 1.029516], [0.735025, 6.109738, 1.797159], [2.193754, 8.541039, 2.398424], [0.733872, 2.252157, 3.064105], [2.192948, 4.688641, 3.889326], [0.731723, 7.041996, 4.578303], [2.191532, 0.742281, 5.114037], [2.186227, 6.620828, 16.975215], [0.737748, 2.19731, 15.735257], [2.226944, 4.572642, 15.139957], [0.718682, 6.991933, 14.51393], [2.171822, 0.658605, 13.820903], [0.713836, 3.131547, 13.03459], [2.162016, 5.565511, 12.411476], [0.712646, 7.959452, 11.790436], [2.179491, 1.641366, 10.997147], [0.702983, 4.116887, 10.388124], [2.216024, 6.613802, 9.709902], [0.736654, 9.016672, 8.900737], [2.183006, 2.651822, 8.228961], [0.735291, 5.10232, 7.682889], [2.192477, 7.479286, 7.000238], [0.7375, 3.119496, 5.780081], [3.650676, 8.977087, 17.660258], [5.107381, 2.689708, 18.155963], [3.650676, 5.039007, 18.865726], [5.109149, 7.470181, 19.70446], [3.650676, 1.192334, 20.3546], [5.111124, 3.616932, 20.946647], [3.650676, 6.016613, 21.726393], [5.108876, 8.446011, 22.419777], [3.650676, 1.287151, 0.330706], [5.109727, 3.70456, 1.029516], [3.650676, 6.107287, 1.798266], [5.107599, 8.541039, 2.398424], [3.650676, 2.253785, 3.059971], [5.108405, 4.688641, 3.889326], [3.650676, 7.042226, 4.574313], [5.109821, 0.742281, 5.114037], [5.115125, 6.620828, 16.975215], [3.650676, 2.171779, 15.725303], [5.074408, 4.572642, 15.139957], [3.650676, 7.071219, 14.572568], [5.129531, 0.658605, 13.820903], [3.650676, 3.092067, 13.034251], [5.139337, 5.565511, 12.411476], [3.650676, 7.995768, 11.795443], [5.121861, 1.641366, 10.997147], [3.650676, 4.104794, 10.374932], [5.085328, 6.613802, 9.709902], [3.650676, 9.050816, 8.901117], [5.118347, 2.651822, 8.228961], [3.650676, 5.099195, 7.677977], [5.108875, 7.479286, 7.000238], [3.650676, 3.108793, 5.785592], [6.570106, 8.976579, 17.655665], [8.025157, 2.697596, 18.148721], [6.565905, 5.037264, 18.859722], [8.025157, 7.469474, 19.699292], [6.568795, 1.19296, 20.354542], [8.025157, 3.617675, 20.947833], [6.568087, 6.017335, 21.725223], [8.025157, 8.445561, 22.419975], [6.568229, 1.283058, 0.33747], [8.025157, 3.70417, 1.032493], [6.566328, 6.109738, 1.797159], [8.025157, 8.540205, 2.405799], [6.567481, 2.252157, 3.064105], [8.025157, 4.68947, 3.885851], [6.56963, 7.041996, 4.578303], [8.025157, 0.740978, 5.130097], [8.025157, 6.605667, 16.970976], [6.563605, 2.19731, 15.735257], [8.025157, 4.581408, 15.083133], [6.582671, 6.991933, 14.51393], [8.025157, 0.671724, 13.851177], [6.587516, 3.131547, 13.03459], [8.025157, 5.558164, 12.429108], [6.588706, 7.959452, 11.790436], [8.025157, 1.607722, 10.975229], [6.598369, 4.116887, 10.388124], [8.025157, 6.556414, 9.771941], [6.564698, 9.016672, 8.900737], [8.025157, 2.620268, 8.194122], [6.566061, 5.10232, 7.682889], [8.025157, 7.465434, 7.024103], [6.563853, 3.119496, 5.780081]]}, "relaxed_by_dft_angstrom": {"symbols": ["Au", "Au", "Au", "Au", "Au", "Au", "Au", "Au", "Au", "Au", "Au", "Au", "Au", "Au", "Au", "Au", "Au", "Au", "Au", "Au", "Au", "Au", "Au", "Au", "Au", "Au", "Au", "Au", "Au", "Au", "Au", "Au", "Au", "Au", "Au", "Au", "Au", "Au", "Au", "Au", "Au", "Au", "Au", "Au", "Au", "Au", "Au", "Au", "Au", "Au", "Au", "Au", "Au", "Au", "Au", "Au", "Au", "Au", "Au", "Au", "Au", "Au", "Au", "Au", "Au", "Au", "Au", "Au", "Au", "Au", "Au", "Au", "Au", "Au", "Au", "Au", "Au", "Au", "Au", "Au", "Au", "Au", "Au", "Au", "Au", "Au", "Re", "Au", "Au", "Au", "Au", "Au", "Au", "Au", "Au", "Au"], "cell": [[8.748961, 0.0, 0.0], [0.0, 8.748961, 0.0], [0.0, 0.874896, 22.723757]], "positions": [[0.729051, 8.979369, 17.653329], [2.194397, 2.691497, 18.165773], [0.735829, 5.036282, 18.869255], [2.189169, 7.473555, 19.704452], [0.731966, 1.189956, 20.360557], [2.189666, 3.615825, 20.954392], [0.733131, 6.015923, 21.728014], [2.192579, 8.446595, 22.418049], [0.733041, 1.285066, 0.341627], [2.192824, 3.707023, 1.028927], [0.735817, 6.113362, 1.795248], [2.194276, 8.541438, 2.396176], [0.735647, 2.252119, 3.064903], [2.192727, 4.687335, 3.880021], [0.731091, 7.043691, 4.571569], [2.191747, 0.739774, 5.117688], [2.187398, 6.616269, 16.981939], [0.738687, 2.209846, 15.743165], [2.225523, 4.576841, 15.135734], [0.719537, 7.007603, 14.525491], [2.177887, 0.658318, 13.832794], [0.719927, 3.122252, 13.039039], [2.168618, 5.567311, 12.41079], [0.717363, 7.969542, 11.798125], [2.181641, 1.643324, 10.983419], [0.707659, 4.107332, 10.389294], [2.210667, 6.612401, 9.710925], [0.734077, 9.014254, 8.893322], [2.186517, 2.640536, 8.211556], [0.736249, 5.095197, 7.692913], [2.195238, 7.46821, 6.994632], [0.735675, 3.124355, 5.77323], [3.650676, 8.976801, 17.662742], [5.106956, 2.691497, 18.165773], [3.650676, 5.041489, 18.876344], [5.112184, 7.473555, 19.704452], [3.650676, 1.192831, 20.355015], [5.111687, 3.615825, 20.954392], [3.650676, 6.019754, 21.724808], [5.108773, 8.446595, 22.418049], [3.650676, 1.286497, 0.330364], [5.108528, 3.707023, 1.028927], [3.650676, 6.109916, 1.794482], [5.107077, 8.541438, 2.396176], [3.650676, 2.248637, 3.054689], [5.108626, 4.687335, 3.880021], [3.650676, 7.038533, 4.568732], [5.109606, 0.739774, 5.117688], [5.113955, 6.616269, 16.981939], [3.650676, 2.180164, 15.737334], [5.07583, 4.576841, 15.135734], [3.650676, 7.066174, 14.574227], [5.123466, 0.658318, 13.832794], [3.650676, 3.081802, 13.033911], [5.132735, 5.567311, 12.41079], [3.650676, 8.006145, 11.790769], [5.119711, 1.643324, 10.983419], [3.650676, 4.103741, 10.368566], [5.090685, 6.612401, 9.710925], [3.650676, 9.044025, 8.89216], [5.114836, 2.640536, 8.211556], [3.650676, 5.09195, 7.676408], [5.106114, 7.46821, 6.994632], [3.650676, 3.109118, 5.772588], [6.572302, 8.979369, 17.653329], [8.025157, 2.693184, 18.161423], [6.565524, 5.036282, 18.869255], [8.025157, 7.46749, 19.698064], [6.569386, 1.189956, 20.360557], [8.025157, 3.613826, 20.95453], [6.568222, 6.015923, 21.728014], [8.025157, 8.440673, 22.417708], [6.568311, 1.285066, 0.341627], [8.025157, 3.706219, 1.035556], [6.565536, 6.113362, 1.795248], [8.025157, 8.542392, 2.398495], [6.565706, 2.252119, 3.064903], [8.025157, 4.690774, 3.878764], [6.570262, 7.043691, 4.571569], [8.025157, 0.738354, 5.12563], [8.025157, 6.59963, 16.975916], [6.562666, 2.209846, 15.743165], [8.025157, 4.591849, 15.07495], [6.581815, 7.007603, 14.525491], [8.025157, 0.67696, 13.858733], [6.581425, 3.122252, 13.039039], [8.025157, 5.563994, 12.422383], [6.583989, 7.969542, 11.798125], [8.025157, 1.611169, 10.972411], [6.593694, 4.107332, 10.389294], [8.025157, 6.566297, 9.767426], [6.567276, 9.014254, 8.893322], [8.025157, 2.62038, 8.185863], [6.565104, 5.095197, 7.692913], [8.025157, 7.456117, 7.013947], [6.565677, 3.124355, 5.77323]]}}, {"cell": "clean Σ11(113) tilt boundary", "k_mesh": [4, 4, 2], "energy_eV": -1263695.1050534805, "stress_GPa": [[1.6013, 0.0228, -0.0602], [0.0228, 1.009, -0.0839], [-0.0602, -0.0839, 0.1366]], "total_site_moment_bohr_magnetons": 0.0, "start_made_by": "relaxation in the learned potential PET-OMat", "start_angstrom": {"symbols": ["Au", "Au", "Au", "Au", "Au", "Au", "Au", "Au", "Au", "Au", "Au", "Au", "Au", "Au", "Au", "Au", "Au", "Au", "Au", "Au", "Au", "Au", "Au", "Au", "Au", "Au", "Au", "Au", "Au", "Au", "Au", "Au", "Au", "Au", "Au", "Au", "Au", "Au", "Au", "Au", "Au", "Au", "Au", "Au", "Au", "Au", "Au", "Au", "Au", "Au", "Au", "Au", "Au", "Au", "Au", "Au", "Au", "Au", "Au", "Au", "Au", "Au", "Au", "Au", "Au", "Au", "Au", "Au", "Au", "Au", "Au", "Au", "Au", "Au", "Au", "Au", "Au", "Au", "Au", "Au", "Au", "Au", "Au", "Au", "Au", "Au", "Au", "Au", "Au", "Au", "Au", "Au", "Au", "Au", "Au", "Au"], "cell": [[8.748961, 0.0, -0.0], [0.0, 9.672341, 0.0], [-1.45816, 0.322411, 20.203903]], "positions": [[1.474496, 0.889188, 15.903014], [1.472455, 3.501271, 17.052538], [0.012107, 1.27836, 18.371809], [0.009896, 3.880504, 19.562474], [2.925532, 1.340649, 0.649553], [2.923322, 3.942793, 1.840217], [1.462973, 1.719882, 3.159488], [1.460933, 4.331966, 4.309012], [0.013176, 3.117841, 14.535569], [1.46879, 0.89803, 13.159774], [1.469209, 3.515287, 12.022887], [0.009664, 1.307419, 10.686783], [2.925765, 3.913735, 9.525243], [1.46622, 1.705866, 8.18914], [1.466639, 4.323123, 7.052253], [2.922253, 2.103312, 5.676458], [2.932656, 5.725358, 15.903014], [2.930615, 8.337442, 17.052538], [1.470267, 6.114531, 18.371809], [1.468057, 8.716675, 19.562474], [4.383692, 6.17682, 0.649553], [4.381482, 8.778964, 1.840217], [2.921134, 6.556053, 3.159488], [2.919093, 9.168136, 4.309012], [1.471336, 7.954012, 14.535569], [2.92695, 5.734201, 13.159774], [2.927369, 8.351458, 12.022887], [1.467824, 6.143589, 10.686783], [4.383925, 8.749905, 9.525243], [2.92438, 6.542037, 8.18914], [2.924799, 9.159294, 7.052253], [4.380413, 6.939483, 5.676458], [4.390816, 0.889188, 15.903014], [4.388776, 3.501271, 17.052538], [2.928428, 1.27836, 18.371809], [2.926217, 3.880504, 19.562474], [5.841853, 1.340649, 0.649553], [5.839642, 3.942793, 1.840217], [4.379294, 1.719882, 3.159488], [4.377253, 4.331966, 4.309012], [2.929496, 3.117841, 14.535569], [4.38511, 0.89803, 13.159774], [4.385529, 3.515287, 12.022887], [2.925984, 1.307419, 10.686783], [5.842086, 3.913735, 9.525243], [4.382541, 1.705866, 8.18914], [4.382959, 4.323123, 7.052253], [5.838574, 2.103312, 5.676458], [5.848977, 5.725358, 15.903014], [5.846936, 8.337442, 17.052538], [4.386588, 6.114531, 18.371809], [4.384377, 8.716675, 19.562474], [7.300013, 6.17682, 0.649553], [7.297802, 8.778964, 1.840217], [5.837454, 6.556053, 3.159488], [5.835413, 9.168136, 4.309012], [4.387656, 7.954012, 14.535569], [5.84327, 5.734201, 13.159774], [5.843689, 8.351458, 12.022887], [4.384144, 6.143589, 10.686783], [7.300246, 8.749905, 9.525243], [5.840701, 6.542037, 8.18914], [5.84112, 9.159294, 7.052253], [7.296734, 6.939483, 5.676458], [7.307137, 0.889188, 15.903014], [7.305096, 3.501271, 17.052538], [5.844748, 1.27836, 18.371809], [5.842537, 3.880504, 19.562474], [0.009212, 1.340649, 0.649553], [0.007001, 3.942793, 1.840217], [7.295614, 1.719882, 3.159488], [7.293574, 4.331966, 4.309012], [5.845817, 3.117841, 14.535569], [7.301431, 0.89803, 13.159774], [7.30185, 3.515287, 12.022887], [5.842305, 1.307419, 10.686783], [0.009445, 3.913735, 9.525243], [7.298861, 1.705866, 8.18914], [7.29928, 4.323123, 7.052253], [0.005933, 2.103312, 5.676458], [0.016336, 5.725358, 15.903014], [0.014295, 8.337442, 17.052538], [7.302908, 6.114531, 18.371809], [7.300698, 8.716675, 19.562474], [1.467372, 6.17682, 0.649553], [1.465161, 8.778964, 1.840217], [0.004813, 6.556053, 3.159488], [0.002772, 9.168136, 4.309012], [7.303977, 7.954012, 14.535569], [0.010629, 5.734201, 13.159774], [0.011048, 8.351458, 12.022887], [7.300465, 6.143589, 10.686783], [1.467605, 8.749905, 9.525243], [0.00806, 6.542037, 8.18914], [0.008479, 9.159294, 7.052253], [1.464093, 6.939483, 5.676458]]}, "relaxed_by_dft_angstrom": {"symbols": ["Au", "Au", "Au", "Au", "Au", "Au", "Au", "Au", "Au", "Au", "Au", "Au", "Au", "Au", "Au", "Au", "Au", "Au", "Au", "Au", "Au", "Au", "Au", "Au", "Au", "Au", "Au", "Au", "Au", "Au", "Au", "Au", "Au", "Au", "Au", "Au", "Au", "Au", "Au", "Au", "Au", "Au", "Au", "Au", "Au", "Au", "Au", "Au", "Au", "Au", "Au", "Au", "Au", "Au", "Au", "Au", "Au", "Au", "Au", "Au", "Au", "Au", "Au", "Au", "Au", "Au", "Au", "Au", "Au", "Au", "Au", "Au", "Au", "Au", "Au", "Au", "Au", "Au", "Au", "Au", "Au", "Au", "Au", "Au", "Au", "Au", "Au", "Au", "Au", "Au", "Au", "Au", "Au", "Au", "Au", "Au"], "cell": [[8.748961, 0.0, 0.0], [0.0, 9.672341, 0.0], [-1.45816, 0.322411, 20.203903]], "positions": [[1.462733, 0.82337, 15.901835], [1.465332, 3.448402, 17.048125], [0.008065, 1.247848, 18.374719], [0.009498, 3.867455, 19.557189], [2.92593, 1.353698, 0.654838], [2.927363, 3.973306, 1.837307], [1.470097, 1.772751, 3.163901], [1.472696, 4.397784, 4.310191], [0.010022, 3.039723, 14.536268], [1.473554, 0.843399, 13.15572], [1.470501, 3.47619, 12.028495], [0.010741, 1.298794, 10.679949], [2.924688, 3.92236, 9.532078], [1.464928, 1.744964, 8.183531], [1.461875, 4.377754, 7.056307], [2.925407, 2.181431, 5.675758], [2.920893, 5.65954, 15.901835], [2.923492, 8.284573, 17.048125], [1.466226, 6.084018, 18.374719], [1.467659, 8.703626, 19.557189], [4.384091, 6.189869, 0.654838], [4.385524, 8.809476, 1.837307], [2.928257, 6.608922, 3.163901], [2.930856, 9.233954, 4.310191], [1.468182, 7.875893, 14.536268], [2.931714, 5.67957, 13.15572], [2.928662, 8.31236, 12.028495], [1.468901, 6.134964, 10.679949], [4.382848, 8.75853, 9.532078], [2.923088, 6.581134, 8.183531], [2.920035, 9.213925, 7.056307], [4.383567, 7.017601, 5.675758], [4.379053, 0.82337, 15.901835], [4.381652, 3.448402, 17.048125], [2.924386, 1.247848, 18.374719], [2.925819, 3.867455, 19.557189], [5.842251, 1.353698, 0.654838], [5.843684, 3.973306, 1.837307], [4.386417, 1.772751, 3.163901], [4.389017, 4.397784, 4.310191], [2.926343, 3.039723, 14.536268], [4.389874, 0.843399, 13.15572], [4.386822, 3.47619, 12.028495], [2.927061, 1.298794, 10.679949], [5.841008, 3.92236, 9.532078], [4.381248, 1.744964, 8.183531], [4.378195, 4.377754, 7.056307], [5.841727, 2.181431, 5.675758], [5.837213, 5.65954, 15.901835], [5.839812, 8.284573, 17.048125], [4.382546, 6.084018, 18.374719], [4.383979, 8.703626, 19.557189], [7.300411, 6.189869, 0.654838], [7.301844, 8.809476, 1.837307], [5.844578, 6.608922, 3.163901], [5.847177, 9.233954, 4.310191], [4.384503, 7.875893, 14.536268], [5.848035, 5.67957, 13.15572], [5.844982, 8.31236, 12.028495], [4.385221, 6.134964, 10.679949], [7.299168, 8.75853, 9.532078], [5.839408, 6.581134, 8.183531], [5.836355, 9.213925, 7.056307], [7.299887, 7.017601, 5.675758], [7.295373, 0.82337, 15.901835], [7.297973, 3.448402, 17.048125], [5.840706, 1.247848, 18.374719], [5.842139, 3.867455, 19.557189], [0.00961, 1.353698, 0.654838], [0.011043, 3.973306, 1.837307], [7.302738, 1.772751, 3.163901], [7.305337, 4.397784, 4.310191], [5.842663, 3.039723, 14.536268], [7.306195, 0.843399, 13.15572], [7.303142, 3.47619, 12.028495], [5.843382, 1.298794, 10.679949], [0.008368, 3.92236, 9.532078], [7.297568, 1.744964, 8.183531], [7.294516, 4.377754, 7.056307], [0.009086, 2.181431, 5.675758], [0.004572, 5.65954, 15.901835], [0.007172, 8.284573, 17.048125], [7.298866, 6.084018, 18.374719], [7.300299, 8.703626, 19.557189], [1.46777, 6.189869, 0.654838], [1.469203, 8.809476, 1.837307], [0.011937, 6.608922, 3.163901], [0.014536, 9.233954, 4.310191], [7.300823, 7.875893, 14.536268], [0.015394, 5.67957, 13.15572], [0.012341, 8.31236, 12.028495], [7.301542, 6.134964, 10.679949], [1.466528, 8.75853, 9.532078], [0.006767, 6.581134, 8.183531], [0.003715, 9.213925, 7.056307], [1.467247, 7.017601, 5.675758]]}}, {"cell": "Σ11(113) tilt boundary with one Re", "site": "in place of one Au, 0.0 Å from site 2, with like sites only 2.92 Å apart, 12 neighbours at 2.82–2.94 Å and the next at 4.13, +2.0 µB", "energy_from_the_grain_eV": -0.036, "dft_version": "0.2.0", "k_mesh": [4, 4, 2], "energy_eV": -1261409.8851118195, "stress_GPa": [[1.6469, 0.0159, -0.0354], [0.0159, 1.2012, -0.0696], [-0.0354, -0.0696, 0.3669]], "total_site_moment_bohr_magnetons": 2.31, "start_made_by": "relaxation in the learned potential PET-OMat", "start_angstrom": {"symbols": ["Au", "Au", "Au", "Au", "Au", "Au", "Au", "Au", "Au", "Au", "Au", "Au", "Au", "Au", "Au", "Au", "Au", "Au", "Au", "Au", "Au", "Au", "Au", "Au", "Au", "Au", "Au", "Au", "Au", "Au", "Au", "Au", "Au", "Au", "Au", "Au", "Au", "Au", "Au", "Au", "Au", "Au", "Au", "Au", "Au", "Au", "Au", "Au", "Au", "Au", "Au", "Au", "Au", "Au", "Au", "Au", "Au", "Au", "Re", "Au", "Au", "Au", "Au", "Au", "Au", "Au", "Au", "Au", "Au", "Au", "Au", "Au", "Au", "Au", "Au", "Au", "Au", "Au", "Au", "Au", "Au", "Au", "Au", "Au", "Au", "Au", "Au", "Au", "Au", "Au", "Au", "Au", "Au", "Au", "Au", "Au"], "cell": [[8.748961, 0.0, 0.0], [0.0, 9.672341, 0.0], [-1.45816, 0.322411, 20.203903]], "positions": [[1.46202, 0.782898, 15.885282], [1.462287, 3.419236, 17.046035], [0.01093, 1.232193, 18.369614], [0.006851, 3.860829, 19.56026], [2.924318, 1.356503, 0.655649], [2.926493, 3.985595, 1.840314], [1.469003, 1.792033, 3.168584], [1.473683, 4.424392, 4.317857], [0.001255, 2.972512, 14.533858], [1.47541, 0.790017, 13.131373], [1.474746, 3.448499, 12.031493], [0.032225, 1.350665, 10.663165], [2.94356, 3.986777, 9.549677], [1.471468, 1.791817, 8.176306], [1.464412, 4.424176, 7.068137], [2.92665, 2.209213, 5.684248], [2.916417, 5.630748, 15.911257], [2.93163, 8.259393, 17.0244], [1.465305, 6.069829, 18.384536], [1.469695, 8.700249, 19.54833], [4.385311, 6.19771, 0.65705], [4.381681, 8.822693, 1.847507], [2.929081, 6.630804, 3.168602], [2.923084, 9.259767, 4.328641], [1.467651, 7.824626, 14.524092], [2.913286, 5.616536, 13.170885], [2.964403, 8.282496, 12.028773], [1.472904, 6.160446, 10.699128], [4.404148, 8.782383, 9.579704], [2.932741, 6.619392, 8.205174], [2.934431, 9.242266, 7.086142], [4.3784, 7.045233, 5.679276], [4.380834, 0.80538, 15.900071], [4.379071, 3.431037, 17.048674], [2.921765, 1.232018, 18.369246], [2.926795, 3.859853, 19.560152], [5.840818, 1.357534, 0.658635], [5.84401, 3.985157, 1.842128], [4.384502, 1.789971, 3.171401], [4.38905, 4.419643, 4.315385], [2.933935, 2.973181, 14.532584], [4.418326, 0.77107, 13.13812], [4.399954, 3.456904, 12.049906], [2.915321, 1.349629, 10.664318], [5.84658, 3.929332, 9.55677], [4.3897, 1.774489, 8.198068], [4.375147, 4.400706, 7.064972], [5.842153, 2.208137, 5.687261], [5.831615, 5.652623, 15.906194], [5.839725, 8.273516, 17.046852], [4.379968, 6.079366, 18.373562], [4.382102, 8.70393, 19.560307], [7.300056, 6.199332, 0.655226], [7.301844, 8.823602, 1.849051], [5.845374, 6.629953, 3.168666], [5.843792, 9.256936, 4.324093], [4.410499, 7.864214, 14.481148], [5.851425, 5.716544, 13.151894], [5.847169, 8.302744, 12.010773], [4.417668, 6.17747, 10.712649], [7.286226, 8.783032, 9.58068], [5.841139, 6.58815, 8.156703], [5.84292, 9.238091, 7.076702], [7.305507, 7.046027, 5.680657], [7.291911, 0.804761, 15.900675], [7.294012, 3.430254, 17.049052], [5.840265, 1.241808, 18.375395], [5.841817, 3.869065, 19.560928], [0.00678, 1.358982, 0.657451], [0.010958, 3.986753, 1.844087], [7.30196, 1.790869, 3.17459], [7.304695, 4.420999, 4.316797], [5.841365, 3.048838, 14.534673], [7.281701, 0.771186, 13.138557], [7.299127, 3.45821, 12.051315], [5.84861, 1.277269, 10.709013], [-0.000665, 3.987439, 9.549841], [7.301461, 1.774651, 8.196833], [7.302234, 4.401268, 7.065758], [0.011614, 2.21058, 5.685923], [-0.003909, 5.631139, 15.911866], [-0.000173, 8.259553, 17.026612], [7.300216, 6.078904, 18.375297], [7.302161, 8.704387, 19.559118], [1.466154, 6.199209, 0.660326], [1.468762, 8.823156, 1.843393], [0.011728, 6.633121, 3.172043], [0.014394, 9.261621, 4.33113], [7.275311, 7.863765, 14.480995], [0.043073, 5.617159, 13.171427], [-0.018467, 8.283342, 12.02913], [7.275862, 6.178907, 10.713971], [1.4714, 8.79327, 9.554834], [0.00138, 6.619044, 8.207064], [0.002673, 9.241536, 7.088457], [1.467409, 7.053063, 5.691292]]}, "relaxed_by_dft_angstrom": {"symbols": ["Au", "Au", "Au", "Au", "Au", "Au", "Au", "Au", "Au", "Au", "Au", "Au", "Au", "Au", "Au", "Au", "Au", "Au", "Au", "Au", "Au", "Au", "Au", "Au", "Au", "Au", "Au", "Au", "Au", "Au", "Au", "Au", "Au", "Au", "Au", "Au", "Au", "Au", "Au", "Au", "Au", "Au", "Au", "Au", "Au", "Au", "Au", "Au", "Au", "Au", "Au", "Au", "Au", "Au", "Au", "Au", "Au", "Au", "Re", "Au", "Au", "Au", "Au", "Au", "Au", "Au", "Au", "Au", "Au", "Au", "Au", "Au", "Au", "Au", "Au", "Au", "Au", "Au", "Au", "Au", "Au", "Au", "Au", "Au", "Au", "Au", "Au", "Au", "Au", "Au", "Au", "Au", "Au", "Au", "Au", "Au"], "cell": [[8.748961, 0.0, 0.0], [0.0, 9.672341, 0.0], [-1.45816, 0.322411, 20.203903]], "positions": [[1.46534, 0.798657, 15.902694], [1.465341, 3.428883, 17.049484], [0.006643, 1.233753, 18.373726], [0.005977, 3.85957, 19.560481], [2.92376, 1.357585, 0.656874], [2.924525, 3.986264, 1.845267], [1.467928, 1.794925, 3.169939], [1.470573, 4.430918, 4.318645], [0.008235, 2.997559, 14.533232], [1.474734, 0.814761, 13.148559], [1.473031, 3.456151, 12.025897], [0.027744, 1.329691, 10.674549], [2.939365, 3.962703, 9.542648], [1.469902, 1.771906, 8.17932], [1.467323, 4.408878, 7.066413], [2.928405, 2.204416, 5.681745], [2.921982, 5.642176, 15.910717], [2.931293, 8.263146, 17.040835], [1.463543, 6.070743, 18.386025], [1.466981, 8.698753, 19.558126], [4.384714, 6.19494, 0.656921], [4.383279, 8.822347, 1.846499], [2.92734, 6.637878, 3.166935], [2.92428, 9.265007, 4.325265], [1.469149, 7.843986, 14.539345], [2.911655, 5.634154, 13.169356], [2.948627, 8.2948, 12.025766], [1.470442, 6.145419, 10.693472], [4.405216, 8.766328, 9.570616], [2.933549, 6.602803, 8.200481], [2.938835, 9.232068, 7.082941], [4.38484, 7.0432, 5.677898], [4.384081, 0.814739, 15.907796], [4.381709, 3.434197, 17.052257], [2.923298, 1.233615, 18.375766], [2.923204, 3.858885, 19.564965], [5.842672, 1.353516, 0.655401], [5.842113, 3.983175, 1.840613], [4.38535, 1.793264, 3.166326], [4.386685, 4.42457, 4.313156], [2.932041, 2.998875, 14.533635], [4.413732, 0.784706, 13.14853], [4.395353, 3.462832, 12.041376], [2.916703, 1.328284, 10.672724], [5.845279, 3.925935, 9.549604], [4.385201, 1.768329, 8.199296], [4.380775, 4.394698, 7.061529], [5.844805, 2.209694, 5.682514], [5.837377, 5.648976, 15.899085], [5.837567, 8.267116, 17.042093], [4.380014, 6.070286, 18.373544], [4.38268, 8.694383, 19.560558], [7.300351, 6.190709, 0.656131], [7.30317, 8.820058, 1.842396], [5.845394, 6.631581, 3.166221], [5.845387, 9.259745, 4.316309], [4.405495, 7.879722, 14.486809], [5.850401, 5.722815, 13.151817], [5.845682, 8.307796, 12.013269], [4.4088, 6.166626, 10.71443], [7.289848, 8.770438, 9.575558], [5.842594, 6.588469, 8.162178], [5.844601, 9.243724, 7.071825], [7.303875, 7.045638, 5.682082], [7.294394, 0.814217, 15.907121], [7.297323, 3.435151, 17.04602], [5.840333, 1.238044, 18.379591], [5.842269, 3.864555, 19.561495], [0.009191, 1.355824, 0.657336], [0.01146, 3.985941, 1.845], [7.301478, 1.795205, 3.165629], [7.302845, 4.424244, 4.315382], [5.842577, 3.043089, 14.52851], [7.281632, 0.786628, 13.146327], [7.296247, 3.462603, 12.043899], [5.843966, 1.273395, 10.709343], [-0.000129, 3.962113, 9.545511], [7.302355, 1.76784, 8.20173], [7.304947, 4.395056, 7.062151], [0.011802, 2.204945, 5.68313], [0.004411, 5.643211, 15.906886], [0.000574, 8.263356, 17.03922], [7.29892, 6.072495, 18.372088], [7.297929, 8.694906, 19.553936], [1.465073, 6.195033, 0.659027], [1.467501, 8.822014, 1.839489], [0.010422, 6.635991, 3.171309], [0.012498, 9.264455, 4.324083], [7.276448, 7.883319, 14.492142], [0.035758, 5.634054, 13.166503], [-0.005525, 8.294948, 12.034217], [7.281073, 6.17069, 10.710583], [1.47023, 8.776926, 9.54488], [0.005226, 6.60292, 8.200054], [0.001645, 9.234081, 7.08307], [1.470632, 7.056592, 5.689917]]}}, {"cell": "Σ11(113) tilt boundary with one Re", "site": "in place of one Au, 0.0 Å from site 4, with like sites only 2.86 Å apart, 12 neighbours at 2.83–2.94 Å and the next at 4.06, +2.0 µB", "energy_from_the_grain_eV": 0.019, "dft_version": "0.2.0", "k_mesh": [4, 4, 2], "energy_eV": -1261409.8302271029, "stress_GPa": [[1.6415, 0.0163, -0.0396], [0.0163, 1.2495, -0.0674], [-0.0396, -0.0674, 0.353]], "total_site_moment_bohr_magnetons": 2.34, "start_made_by": "relaxation in the learned potential PET-OMat", "start_angstrom": {"symbols": ["Au", "Au", "Au", "Au", "Au", "Au", "Au", "Au", "Au", "Au", "Au", "Au", "Re", "Au", "Au", "Au", "Au", "Au", "Au", "Au", "Au", "Au", "Au", "Au", "Au", "Au", "Au", "Au", "Au", "Au", "Au", "Au", "Au", "Au", "Au", "Au", "Au", "Au", "Au", "Au", "Au", "Au", "Au", "Au", "Au", "Au", "Au", "Au", "Au", "Au", "Au", "Au", "Au", "Au", "Au", "Au", "Au", "Au", "Au", "Au", "Au", "Au", "Au", "Au", "Au", "Au", "Au", "Au", "Au", "Au", "Au", "Au", "Au", "Au", "Au", "Au", "Au", "Au", "Au", "Au", "Au", "Au", "Au", "Au", "Au", "Au", "Au", "Au", "Au", "Au", "Au", "Au", "Au", "Au", "Au", "Au"], "cell": [[8.748961, 0.0, 0.0], [0.0, 9.672341, 0.0], [-1.45816, 0.322411, 20.203903]], "positions": [[1.462541, 0.8053, 15.898185], [1.460708, 3.432476, 17.052341], [0.010931, 1.243848, 18.375344], [0.006836, 3.869609, 19.565934], [2.924082, 1.367886, 0.66068], [2.926066, 3.99371, 1.858787], [1.462111, 1.804382, 3.167565], [1.463443, 4.435222, 4.340357], [0.018439, 3.019562, 14.51249], [1.469709, 0.821569, 13.152329], [1.49942, 3.459834, 11.984916], [-0.00673, 1.251025, 10.695888], [2.928141, 3.927747, 9.534882], [1.498705, 1.805152, 8.219758], [1.492232, 4.408569, 7.105788], [2.923471, 2.193114, 5.647893], [2.916128, 5.641668, 15.920578], [2.924427, 8.274098, 17.054074], [1.464896, 6.075372, 18.384082], [1.469306, 8.705559, 19.56346], [4.383154, 6.198207, 0.667546], [4.383102, 8.827313, 1.845607], [2.927599, 6.630746, 3.178904], [2.92558, 9.258829, 4.318814], [1.467076, 7.852146, 14.540032], [2.936432, 5.678425, 13.186701], [2.931031, 8.304774, 12.020843], [1.494643, 6.078597, 10.661129], [4.383285, 8.758179, 9.5432], [2.927952, 6.575733, 8.218131], [2.927567, 9.235682, 7.076561], [4.383283, 7.056006, 5.690887], [4.38301, 0.804118, 15.899005], [4.380857, 3.431563, 17.044801], [2.924477, 1.245017, 18.374079], [2.925901, 3.869399, 19.56848], [5.838441, 1.367776, 0.657865], [5.845883, 3.994975, 1.850103], [4.389125, 1.804563, 3.168298], [4.394488, 4.434827, 4.342628], [2.923416, 3.019193, 14.532833], [4.392378, 0.822977, 13.152692], [4.364191, 3.460742, 11.983042], [2.93094, 1.340212, 10.673377], [5.814063, 3.911184, 9.537242], [4.357625, 1.805572, 8.22174], [4.357937, 4.409562, 7.108161], [5.833138, 2.229426, 5.697733], [5.834072, 5.636757, 15.896843], [5.839579, 8.265047, 17.052611], [4.383225, 6.07726, 18.382029], [4.384387, 8.705971, 19.564632], [7.30095, 6.200692, 0.66109], [7.300474, 8.830194, 1.843894], [5.845705, 6.636586, 3.175781], [5.843575, 9.272259, 4.317942], [4.385666, 7.852653, 14.539549], [5.85045, 5.637203, 13.143955], [5.836183, 8.254224, 12.023162], [4.369163, 6.079599, 10.660007], [7.304058, 8.747747, 9.530344], [5.861567, 6.642772, 8.163462], [5.827953, 9.293813, 7.066666], [7.301392, 7.070164, 5.672871], [7.296626, 0.799747, 15.906433], [7.296406, 3.427975, 17.033766], [5.84065, 1.243001, 18.376748], [5.843141, 3.869986, 19.554248], [0.009133, 1.366678, 0.656608], [0.006847, 3.99418, 1.84857], [7.300233, 1.802447, 3.167566], [7.303347, 4.423647, 4.334153], [5.830097, 3.020005, 14.508863], [7.30602, 0.794793, 13.16627], [7.30693, 3.436364, 12.016847], [5.869363, 1.250888, 10.696724], [0.044695, 3.910578, 9.536529], [7.302399, 1.783045, 8.202951], [7.299004, 4.422354, 7.079128], [0.014056, 2.229561, 5.697203], [-0.000782, 5.636943, 15.898333], [0.009139, 8.265618, 17.052697], [7.299258, 6.074736, 18.373365], [7.301698, 8.705791, 19.560454], [1.466801, 6.198659, 0.663688], [1.467543, 8.827163, 1.843847], [0.011147, 6.636613, 3.174236], [0.008714, 9.27221, 4.318002], [7.300811, 7.845375, 14.533864], [0.022099, 5.63729, 13.145981], [0.026097, 8.253433, 12.023141], [7.307248, 6.102387, 10.66061], [1.476279, 8.757904, 9.54294], [-0.004661, 6.642157, 8.163834], [0.026442, 9.293211, 7.066937], [1.469675, 7.056482, 5.690905]]}, "relaxed_by_dft_angstrom": {"symbols": ["Au", "Au", "Au", "Au", "Au", "Au", "Au", "Au", "Au", "Au", "Au", "Au", "Re", "Au", "Au", "Au", "Au", "Au", "Au", "Au", "Au", "Au", "Au", "Au", "Au", "Au", "Au", "Au", "Au", "Au", "Au", "Au", "Au", "Au", "Au", "Au", "Au", "Au", "Au", "Au", "Au", "Au", "Au", "Au", "Au", "Au", "Au", "Au", "Au", "Au", "Au", "Au", "Au", "Au", "Au", "Au", "Au", "Au", "Au", "Au", "Au", "Au", "Au", "Au", "Au", "Au", "Au", "Au", "Au", "Au", "Au", "Au", "Au", "Au", "Au", "Au", "Au", "Au", "Au", "Au", "Au", "Au", "Au", "Au", "Au", "Au", "Au", "Au", "Au", "Au", "Au", "Au", "Au", "Au", "Au", "Au"], "cell": [[8.748961, 0.0, 0.0], [0.0, 9.672341, 0.0], [-1.45816, 0.322411, 20.203903]], "positions": [[1.463785, 0.803334, 15.89701], [1.463515, 3.428652, 17.052293], [0.009626, 1.242554, 18.375439], [0.007748, 3.869056, 19.570132], [2.924323, 1.368085, 0.660498], [2.92642, 3.997952, 1.858009], [1.464132, 1.805787, 3.165704], [1.462439, 4.435826, 4.334576], [0.018745, 3.027301, 14.51895], [1.469918, 0.830854, 13.148149], [1.491535, 3.472535, 11.979843], [-0.004365, 1.268781, 10.694426], [2.92954, 3.934372, 9.520241], [1.49052, 1.787668, 8.221506], [1.495025, 4.389081, 7.094929], [2.927576, 2.179764, 5.652791], [2.923278, 5.638183, 15.92291], [2.925682, 8.271724, 17.053861], [1.463738, 6.075595, 18.381387], [1.467139, 8.707852, 19.561307], [4.381655, 6.201792, 0.659881], [4.383206, 8.831011, 1.843811], [2.926789, 6.636904, 3.168359], [2.926406, 9.257839, 4.321011], [1.469948, 7.857948, 14.541066], [2.931398, 5.674686, 13.191652], [2.928979, 8.305954, 12.024026], [1.491792, 6.087903, 10.672871], [4.383341, 8.755122, 9.547627], [2.927645, 6.564373, 8.214933], [2.927438, 9.221442, 7.081315], [4.385183, 7.044096, 5.68922], [4.383996, 0.804302, 15.898277], [4.38126, 3.430284, 17.046954], [2.924208, 1.243069, 18.374477], [2.922973, 3.868267, 19.567769], [5.840959, 1.367443, 0.658806], [5.842423, 3.995379, 1.847548], [4.387865, 1.80489, 3.16707], [4.39165, 4.43502, 4.336729], [2.92377, 3.01689, 14.52787], [4.391279, 0.829723, 13.15019], [4.364913, 3.474147, 11.987023], [2.930884, 1.337911, 10.672039], [5.826245, 3.919314, 9.534819], [4.363564, 1.790636, 8.218754], [4.367337, 4.392067, 7.09849], [5.83992, 2.214402, 5.691876], [5.83771, 5.639042, 15.904867], [5.840304, 8.267429, 17.050276], [4.383057, 6.077934, 18.386103], [4.383589, 8.706289, 19.565635], [7.301291, 6.19811, 0.663847], [7.299024, 8.828363, 1.846404], [5.841592, 6.640198, 3.171663], [5.842017, 9.270614, 4.319119], [4.384016, 7.858655, 14.537947], [5.847292, 5.651778, 13.156269], [5.840701, 8.273904, 12.026542], [4.369321, 6.089786, 10.672247], [7.303565, 8.756155, 9.531385], [5.858254, 6.623853, 8.171847], [5.828204, 9.267491, 7.068661], [7.302433, 7.060991, 5.674461], [7.297801, 0.808402, 15.906681], [7.298886, 3.428533, 17.049236], [5.836953, 1.241515, 18.37628], [5.840075, 3.867918, 19.55874], [0.008596, 1.362936, 0.655041], [0.008397, 3.992609, 1.845581], [7.301559, 1.801314, 3.166245], [7.302163, 4.425509, 4.322775], [5.834408, 3.026776, 14.519852], [7.30513, 0.812043, 13.165091], [7.304828, 3.453475, 12.024757], [5.861885, 1.269376, 10.694665], [0.031318, 3.918818, 9.527185], [7.301122, 1.767127, 8.195115], [7.303187, 4.40712, 7.065406], [0.016998, 2.213881, 5.69151], [0.005982, 5.638299, 15.904271], [0.007979, 8.268869, 17.053633], [7.297375, 6.07529, 18.375269], [7.297486, 8.705345, 19.562775], [1.466847, 6.202608, 0.655629], [1.468953, 8.829299, 1.84373], [0.010971, 6.639547, 3.169969], [0.012228, 9.269676, 4.317015], [7.303052, 7.857326, 14.537027], [0.016207, 5.651941, 13.154358], [0.020352, 8.274681, 12.025048], [7.305326, 6.119129, 10.668595], [1.473932, 8.754217, 9.545242], [-3.4e-05, 6.623037, 8.169932], [0.025217, 9.267719, 7.066607], [1.471397, 7.042914, 5.687082]]}}, {"cell": "Σ11(113) tilt boundary with one Re", "site": "in place of one Au, 0.0 Å from site 1, with like sites only 2.75 Å apart, 11 neighbours at 2.70–2.92 Å and the next at 4.04, +2.0 µB", "energy_from_the_grain_eV": 0.113, "dft_version": "0.2.0", "k_mesh": [4, 4, 2], "energy_eV": -1261409.7377137558, "stress_GPa": [[1.6169, 0.009, -0.0309], [0.009, 1.2365, -0.1375], [-0.0309, -0.1375, 0.2162]], "total_site_moment_bohr_magnetons": 2.33, "start_made_by": "relaxation in the learned potential PET-OMat", "start_angstrom": {"symbols": ["Au", "Au", "Au", "Au", "Au", "Au", "Au", "Au", "Au", "Au", "Au", "Au", "Au", "Au", "Au", "Au", "Au", "Au", "Au", "Au", "Au", "Au", "Au", "Au", "Au", "Au", "Au", "Au", "Au", "Au", "Au", "Au", "Au", "Au", "Au", "Au", "Au", "Au", "Au", "Au", "Au", "Au", "Au", "Au", "Au", "Au", "Au", "Au", "Au", "Au", "Au", "Au", "Au", "Au", "Au", "Au", "Au", "Au", "Au", "Au", "Au", "Au", "Au", "Au", "Au", "Au", "Au", "Au", "Au", "Au", "Au", "Re", "Au", "Au", "Au", "Au", "Au", "Au", "Au", "Au", "Au", "Au", "Au", "Au", "Au", "Au", "Au", "Au", "Au", "Au", "Au", "Au", "Au", "Au", "Au", "Au"], "cell": [[8.748961, 0.0, 0.0], [0.0, 9.672341, 0.0], [-1.45816, 0.322411, 20.203903]], "positions": [[1.459121, 0.800932, 15.909699], [1.459871, 3.415528, 17.074536], [0.00749, 1.212777, 18.386472], [0.002497, 3.826989, 19.592573], [2.923967, 1.299508, 0.663056], [2.926731, 3.935109, 1.880315], [1.495966, 1.737365, 3.162303], [1.415671, 4.411859, 4.346716], [0.008038, 3.029862, 14.542727], [1.47018, 0.850113, 13.162674], [1.473984, 3.490955, 12.034456], [0.018465, 1.337562, 10.679538], [2.93, 3.961471, 9.550723], [1.465629, 1.809371, 8.174813], [1.48815, 4.459127, 7.089809], [2.92881, 2.247803, 5.672655], [2.911028, 5.629473, 15.904845], [2.918401, 8.252183, 17.052058], [1.464581, 6.039659, 18.38878], [1.467393, 8.652958, 19.567712], [4.382927, 6.136148, 0.674667], [4.392739, 8.744861, 1.850551], [2.930435, 6.566225, 3.20377], [2.931134, 9.227881, 4.307547], [1.464915, 7.864004, 14.540717], [2.936113, 5.685422, 13.156934], [2.929607, 8.330105, 12.032849], [1.469669, 6.170033, 10.68509], [4.392066, 8.811214, 9.530576], [2.927805, 6.669781, 8.211593], [2.926278, 9.306334, 7.054947], [4.374833, 7.096091, 5.705152], [4.374454, 0.801361, 15.909795], [4.377641, 3.419265, 17.05991], [2.921761, 1.213159, 18.387466], [2.929771, 3.826768, 19.592642], [5.839431, 1.313995, 0.664889], [5.85585, 3.942336, 1.87541], [4.363895, 1.736232, 3.16228], [4.450764, 4.410569, 4.345057], [2.922445, 3.026827, 14.549507], [4.392204, 0.850625, 13.161798], [4.390589, 3.491661, 12.030483], [2.931549, 1.327068, 10.685257], [5.861169, 3.974701, 9.518385], [4.394929, 1.809418, 8.173683], [4.363054, 4.460383, 7.088813], [5.864611, 2.272882, 5.640387], [5.829892, 5.636302, 15.903228], [5.836632, 8.256409, 17.051455], [4.373177, 6.046431, 18.373739], [4.378433, 8.666572, 19.559697], [7.299329, 6.170089, 0.621094], [7.301987, 8.789878, 1.845221], [5.865949, 6.565064, 3.179487], [5.858825, 9.23826, 4.305503], [4.38115, 7.866126, 14.539806], [5.852315, 5.685914, 13.15466], [5.846905, 8.331247, 12.029567], [4.39311, 6.170552, 10.682811], [7.303223, 8.812071, 9.527313], [5.8575, 6.642165, 8.185619], [5.854967, 9.285272, 7.044435], [7.301274, 6.959859, 5.642347], [7.292993, 0.801652, 15.90621], [7.292993, 3.417169, 17.0562], [5.839727, 1.213057, 18.382011], [5.842005, 3.832453, 19.568385], [0.009545, 1.313678, 0.664948], [-0.001414, 3.942335, 1.876743], [7.304345, 1.803179, 3.173398], [7.30774, 4.412686, 4.24797], [5.837954, 3.032427, 14.536567], [7.304955, 0.85371, 13.155859], [7.307513, 3.494095, 12.026442], [5.8449, 1.338125, 10.678693], [0.000691, 3.974318, 9.520306], [7.304631, 1.817902, 8.185734], [7.300309, 4.428317, 6.958627], [-0.006721, 2.27172, 5.639635], [-0.001404, 5.629864, 15.907921], [0.005112, 8.252741, 17.051368], [7.303831, 6.045345, 18.37465], [7.305695, 8.666614, 19.559541], [1.467221, 6.136493, 0.674984], [1.462096, 8.745009, 1.850614], [-0.005166, 6.565424, 3.179032], [0.005242, 9.238114, 4.306999], [7.297337, 7.86756, 14.538763], [0.019476, 5.685654, 13.159599], [0.011917, 8.331134, 12.031683], [7.307453, 6.173415, 10.680881], [1.465493, 8.810356, 9.53224], [-0.00098, 6.642098, 8.185562], [-0.001325, 9.286106, 7.046382], [1.478838, 7.094705, 5.705506]]}, "relaxed_by_dft_angstrom": {"symbols": ["Au", "Au", "Au", "Au", "Au", "Au", "Au", "Au", "Au", "Au", "Au", "Au", "Au", "Au", "Au", "Au", "Au", "Au", "Au", "Au", "Au", "Au", "Au", "Au", "Au", "Au", "Au", "Au", "Au", "Au", "Au", "Au", "Au", "Au", "Au", "Au", "Au", "Au", "Au", "Au", "Au", "Au", "Au", "Au", "Au", "Au", "Au", "Au", "Au", "Au", "Au", "Au", "Au", "Au", "Au", "Au", "Au", "Au", "Au", "Au", "Au", "Au", "Au", "Au", "Au", "Au", "Au", "Au", "Au", "Au", "Au", "Re", "Au", "Au", "Au", "Au", "Au", "Au", "Au", "Au", "Au", "Au", "Au", "Au", "Au", "Au", "Au", "Au", "Au", "Au", "Au", "Au", "Au", "Au", "Au", "Au"], "cell": [[8.748961, 0.0, 0.0], [0.0, 9.672341, 0.0], [-1.45816, 0.322411, 20.203903]], "positions": [[1.464144, 0.803475, 15.907238], [1.463668, 3.422043, 17.061934], [0.008021, 1.222688, 18.38257], [0.001893, 3.842472, 19.580192], [2.925751, 1.321778, 0.658644], [2.925704, 3.94727, 1.859978], [1.484938, 1.745543, 3.161738], [1.42678, 4.39524, 4.331438], [0.010853, 3.036076, 14.5388], [1.469062, 0.855427, 13.160695], [1.472019, 3.495695, 12.033333], [0.015595, 1.334754, 10.685003], [2.929468, 3.957947, 9.543301], [1.464705, 1.790976, 8.179014], [1.491845, 4.43508, 7.077529], [2.928448, 2.208482, 5.676204], [2.919528, 5.637735, 15.902293], [2.921255, 8.257941, 17.058465], [1.465548, 6.049547, 18.382278], [1.466445, 8.672541, 19.571254], [4.382017, 6.157402, 0.665734], [4.391459, 8.766573, 1.851104], [2.927476, 6.579734, 3.188317], [2.928796, 9.225808, 4.3085], [1.46798, 7.871754, 14.539897], [2.930679, 5.692667, 13.156466], [2.92873, 8.334083, 12.031031], [1.467836, 6.167353, 10.685292], [4.391527, 8.801943, 9.532293], [2.92894, 6.647674, 8.206907], [2.927619, 9.273697, 7.05581], [4.378063, 7.06524, 5.695967], [4.379259, 0.803049, 15.907958], [4.380088, 3.423825, 17.057861], [2.922572, 1.223382, 18.381831], [2.930147, 3.842172, 19.580478], [5.839288, 1.328984, 0.664311], [5.862447, 3.963567, 1.859039], [4.370778, 1.745631, 3.162194], [4.428973, 4.394515, 4.327553], [2.925916, 3.034513, 14.544835], [4.390837, 0.852601, 13.159685], [4.387293, 3.493204, 12.031618], [2.928889, 1.328662, 10.683653], [5.852675, 3.967006, 9.523945], [4.391082, 1.791688, 8.179537], [4.364783, 4.435732, 7.074737], [5.86259, 2.244201, 5.656434], [5.838181, 5.637326, 15.904846], [5.838964, 8.259006, 17.053715], [4.376732, 6.055321, 18.374395], [4.378611, 8.68112, 19.564854], [7.299537, 6.183525, 0.624597], [7.30231, 8.797823, 1.848334], [5.866313, 6.56203, 3.182676], [5.855098, 9.2313, 4.306725], [4.383617, 7.872678, 14.541718], [5.846019, 5.690038, 13.157448], [5.84639, 8.330266, 12.030969], [4.389846, 6.167436, 10.686331], [7.302667, 8.806614, 9.531822], [5.851458, 6.628454, 8.194213], [5.855056, 9.265583, 7.047722], [7.303024, 6.965652, 5.664986], [7.297815, 0.800654, 15.905468], [7.300249, 3.421011, 17.052755], [5.840219, 1.217964, 18.379775], [5.842306, 3.836822, 19.558823], [0.012303, 1.328722, 0.664545], [-0.008837, 3.963052, 1.862551], [7.301359, 1.8051, 3.17182], [7.301043, 4.38814, 4.294493], [5.840607, 3.035364, 14.54128], [7.303113, 0.857086, 13.156088], [7.302638, 3.496413, 12.031767], [5.84293, 1.334562, 10.683244], [0.005075, 3.964817, 9.526876], [7.302762, 1.806341, 8.190454], [7.304188, 4.428567, 6.995883], [-0.005626, 2.243816, 5.655579], [0.006378, 5.638479, 15.905633], [0.009671, 8.259315, 17.056119], [7.301959, 6.055585, 18.374408], [7.30304, 8.680006, 19.561801], [1.46888, 6.158008, 0.665279], [1.461325, 8.766017, 1.851998], [-0.01097, 6.561091, 3.183371], [0.002403, 9.232267, 4.307517], [7.301038, 7.871344, 14.53934], [0.014638, 5.690789, 13.160018], [0.011705, 8.332457, 12.030316], [7.305014, 6.16679, 10.686046], [1.466696, 8.802895, 9.532842], [0.005404, 6.628356, 8.19428], [-0.000531, 9.264546, 7.048636], [1.479257, 7.065704, 5.696812]]}}, {"cell": "clean Σ5(100) twist boundary", "k_mesh": [4, 4, 2], "energy_eV": -1316346.947718376, "stress_GPa": [[1.8846, -0.038, -0.0541], [-0.038, 1.7833, 0.018], [-0.0541, 0.018, 0.1908]], "total_site_moment_bohr_magnetons": 0.0, "start_made_by": "relaxation in the learned potential PET-OMat", "start_angstrom": {"symbols": ["Au", "Au", "Au", "Au", "Au", "Au", "Au", "Au", "Au", "Au", "Au", "Au", "Au", "Au", "Au", "Au", "Au", "Au", "Au", "Au", "Au", "Au", "Au", "Au", "Au", "Au", "Au", "Au", "Au", "Au", "Au", "Au", "Au", "Au", "Au", "Au", "Au", "Au", "Au", "Au", "Au", "Au", "Au", "Au", "Au", "Au", "Au", "Au", "Au", "Au", "Au", "Au", "Au", "Au", "Au", "Au", "Au", "Au", "Au", "Au", "Au", "Au", "Au", "Au", "Au", "Au", "Au", "Au", "Au", "Au", "Au", "Au", "Au", "Au", "Au", "Au", "Au", "Au", "Au", "Au", "Au", "Au", "Au", "Au", "Au", "Au", "Au", "Au", "Au", "Au", "Au", "Au", "Au", "Au", "Au", "Au", "Au", "Au", "Au", "Au"], "cell": [[8.748961, -2.91632, 0.0], [2.91632, 8.748961, 0.0], [1.749792, -0.583264, 21.268301]], "positions": [[10.52832, 2.248546, 17.20622], [4.685574, 2.324675, 16.860195], [4.673985, 5.31329, 17.206249], [7.675675, 2.337467, 17.205697], [10.43812, -0.601266, 17.205359], [11.928068, 3.802462, 19.191777], [6.127068, 3.735578, 19.197805], [9.05504, 0.870618, 19.289798], [3.24663, 0.924336, 19.188972], [3.276237, 3.7679, 19.193999], [0.018773, 0.001207, 0.010574], [10.527249, -0.582976, 21.277035], [10.520151, 2.338549, 21.267928], [2.93247, 2.913242, 0.02152], [2.925372, 5.834768, 0.012413], [1.524553, 1.449329, 2.097671], [10.176384, 1.483891, 2.09545], [10.205991, 4.327455, 2.100476], [4.397581, 4.381173, 1.99965], [7.325553, 1.516214, 2.091643], [2.9243, 3.003246, 4.083229], [3.014501, 5.853057, 4.08409], [5.776946, 2.914324, 4.083752], [8.778636, -0.061499, 4.0832], [8.767047, 2.927117, 4.429254], [2.695462, 1.97962, 14.71824], [10.855504, 3.252784, 14.71735], [4.333188, 4.31359, 14.71738], [6.668658, 2.67314, 14.717902], [9.053063, 0.868845, 15.063404], [4.685056, 2.32728, 12.633801], [4.145741, 6.396571, 12.731822], [9.364015, -1.114792, 12.734627], [8.74641, 2.862464, 12.725794], [11.046468, 1.177823, 12.729601], [9.642631, -3.206745, 10.644724], [9.058894, 0.871101, 10.633778], [2.635133, 2.047729, 10.646564], [10.817488, 3.204062, 10.642885], [4.393726, 4.380691, 10.655671], [8.767564, 2.924512, 8.655648], [2.406153, 4.073968, 8.559848], [4.706211, 2.389328, 8.563655], [4.088606, 6.366584, 8.554822], [9.30688, -1.14478, 8.557627], [10.757159, 3.272172, 6.571209], [4.399557, 4.382946, 6.226045], [6.783963, 2.578652, 6.571547], [9.119432, 0.938202, 6.572069], [2.597117, 1.999008, 6.572098], [4.695679, -0.667775, 17.20622], [10.518215, 5.240995, 16.860195], [7.590305, -0.519351, 17.206249], [1.843034, -0.578853, 17.205697], [7.521799, 5.231375, 17.205359], [6.095427, 0.886142, 19.191777], [9.043388, -2.097063, 19.197805], [6.138719, 6.703259, 19.289798], [9.079271, 3.840657, 19.188972], [9.108878, 6.684221, 19.193999], [5.851414, 2.917528, 0.010574], [7.610928, 5.249665, 21.277035], [4.68751, -0.577771, 21.267928], [8.765111, 5.829563, 0.02152], [5.841692, 0.002127, 0.012413], [7.357194, 4.36565, 2.097671], [4.343743, -1.432429, 2.09545], [4.37335, 1.411135, 2.100476], [7.313901, -1.451468, 1.99965], [4.409232, 7.348855, 2.091643], [8.756941, 5.919566, 4.083229], [5.930821, 0.020416, 4.08409], [11.609587, 5.830644, 4.083752], [5.862316, 5.771142, 4.0832], [2.934406, 0.010796, 4.429254], [8.528103, 4.89594, 14.71824], [5.022863, 0.336463, 14.71735], [7.249509, -1.519051, 14.71738], [9.584978, -3.159501, 14.717902], [6.136743, 6.701486, 15.063404], [10.517697, 5.2436, 12.633801], [7.062061, 0.56393, 12.731822], [6.447695, 4.717849, 12.734627], [2.913769, -0.053857, 12.725794], [5.213827, -1.738497, 12.729601], [6.72631, 2.625896, 10.644724], [6.142574, 6.703742, 10.633778], [8.467774, 4.96405, 10.646564], [4.984847, 0.287742, 10.642885], [7.310047, -1.45195, 10.655671], [2.934923, 0.008191, 8.655648], [5.322473, -1.758673, 8.559848], [10.538852, 5.305648, 8.563655], [7.004926, 0.533943, 8.554822], [6.39056, 4.687861, 8.557627], [4.924518, 0.355851, 6.571209], [7.315878, -1.449695, 6.226045], [3.867642, 8.411293, 6.571547], [6.203112, 6.770843, 6.572069], [8.429758, 4.915328, 6.572098]]}, "relaxed_by_dft_angstrom": {"symbols": ["Au", "Au", "Au", "Au", "Au", "Au", "Au", "Au", "Au", "Au", "Au", "Au", "Au", "Au", "Au", "Au", "Au", "Au", "Au", "Au", "Au", "Au", "Au", "Au", "Au", "Au", "Au", "Au", "Au", "Au", "Au", "Au", "Au", "Au", "Au", "Au", "Au", "Au", "Au", "Au", "Au", "Au", "Au", "Au", "Au", "Au", "Au", "Au", "Au", "Au", "Au", "Au", "Au", "Au", "Au", "Au", "Au", "Au", "Au", "Au", "Au", "Au", "Au", "Au", "Au", "Au", "Au", "Au", "Au", "Au", "Au", "Au", "Au", "Au", "Au", "Au", "Au", "Au", "Au", "Au", "Au", "Au", "Au", "Au", "Au", "Au", "Au", "Au", "Au", "Au", "Au", "Au", "Au", "Au", "Au", "Au", "Au", "Au", "Au", "Au"], "cell": [[8.748961, -2.91632, 0.0], [2.91632, 8.748961, 0.0], [1.749792, -0.583264, 21.268301]], "positions": [[10.526207, 2.264002, 17.208182], [4.684093, 2.327112, 16.847706], [4.674184, 5.304876, 17.207951], [7.659124, 2.337966, 17.210229], [10.451172, -0.59909, 17.207412], [11.932421, 3.810074, 19.191038], [6.125629, 3.748337, 19.205041], [9.05925, 0.8701, 19.289341], [3.245659, 0.915497, 19.188831], [3.271506, 3.769402, 19.191925], [0.018774, 0.001207, 0.010574], [10.532606, -0.584734, 21.27878], [10.524332, 2.340078, 21.271041], [2.928289, 2.911713, 0.018408], [2.920015, 5.836526, 0.010669], [1.5202, 1.441717, 2.098411], [10.181115, 1.48239, 2.097524], [10.206961, 4.336295, 2.100617], [4.393371, 4.381691, 2.000107], [7.326992, 1.503454, 2.084407], [2.926414, 2.98779, 4.081267], [3.001449, 5.850881, 4.082037], [5.793497, 2.913825, 4.07922], [8.778437, -0.053084, 4.081498], [8.768527, 2.92468, 4.441743], [2.686326, 1.989192, 14.716188], [10.850295, 3.246172, 14.715649], [4.344153, 4.324686, 14.715418], [6.682198, 2.663608, 14.71337], [9.05571, 0.869907, 15.075893], [4.681378, 2.329391, 12.634258], [4.146825, 6.405272, 12.732562], [9.359488, -1.122446, 12.734768], [8.755216, 2.871808, 12.718558], [11.051153, 1.176186, 12.731675], [9.642631, -3.206745, 10.644724], [9.061322, 0.867369, 10.63689], [2.629792, 2.049537, 10.64482], [10.822828, 3.202255, 10.644629], [4.391299, 4.384423, 10.652558], [8.771243, 2.922401, 8.655191], [2.401467, 4.075605, 8.557774], [4.697404, 2.379983, 8.570891], [4.093133, 6.374237, 8.554681], [9.305796, -1.153481, 8.556887], [10.766295, 3.262599, 6.573261], [4.396911, 4.381885, 6.213555], [6.770423, 2.588183, 6.576078], [9.108468, 0.927105, 6.574031], [2.602325, 2.005619, 6.5738], [4.693566, -0.652319, 17.208182], [10.516734, 5.243432, 16.847706], [7.590505, -0.527765, 17.207951], [1.826484, -0.578354, 17.210229], [7.534852, 5.233551, 17.207412], [6.09978, 0.893754, 19.191038], [9.041949, -2.084303, 19.205041], [6.142929, 6.702741, 19.289341], [9.0783, 3.831817, 19.188831], [9.104147, 6.685722, 19.191925], [5.851414, 2.917528, 0.010574], [7.616285, 5.247906, 21.27878], [4.691691, -0.576242, 21.271041], [8.760929, 5.828033, 0.018408], [5.836336, 0.003885, 0.010669], [7.352841, 4.358038, 2.098411], [4.348474, -1.433931, 2.097524], [4.374321, 1.419974, 2.100617], [7.309692, -1.450949, 2.000107], [4.410671, 7.336095, 2.084407], [8.759055, 5.90411, 4.081267], [5.917769, 0.018241, 4.082037], [11.626137, 5.830146, 4.07922], [5.862116, 5.779556, 4.081498], [2.935887, 0.008359, 4.441743], [8.518966, 4.905513, 14.716188], [5.017655, 0.329852, 14.715649], [7.260473, -1.507954, 14.715418], [9.598518, -3.169032, 14.71337], [6.139389, 6.702547, 15.075893], [10.514018, 5.245711, 12.634258], [7.063145, 0.572632, 12.732562], [6.443167, 4.710195, 12.734768], [2.922576, -0.044512, 12.718558], [5.218513, -1.740134, 12.731675], [6.72631, 2.625896, 10.644724], [6.145001, 6.700009, 10.63689], [8.462433, 4.965857, 10.64482], [4.990188, 0.285934, 10.644629], [7.307619, -1.448218, 10.652558], [2.938603, 0.00608, 8.655191], [5.317788, -1.757035, 8.557774], [10.530045, 5.296304, 8.570891], [7.009453, 0.541597, 8.554681], [6.389475, 4.67916, 8.556887], [4.933654, 0.346279, 6.573261], [7.313232, -1.450756, 6.213555], [3.854103, 8.420824, 6.576078], [6.192147, 6.759746, 6.574031], [8.434966, 4.92194, 6.5738]]}}, {"cell": "Σ5(100) twist boundary with one Re", "site": "in place of one Au, 0.0 Å from site 4, with like sites only 2.85 Å apart, 12 neighbours at 2.82–3.02 Å and the next at 4.12, +1.9 µB", "energy_from_the_grain_eV": -0.073, "dft_version": "0.2.0", "k_mesh": [4, 4, 2], "energy_eV": -1314061.7649376076, "stress_GPa": [[1.9786, -0.0598, 0.0016], [-0.0598, 1.9259, 0.069], [0.0016, 0.069, 0.407]], "total_site_moment_bohr_magnetons": 2.19, "start_made_by": "relaxation in the learned potential PET-OMat", "start_angstrom": {"symbols": ["Au", "Au", "Au", "Au", "Au", "Au", "Au", "Au", "Au", "Au", "Au", "Au", "Au", "Au", "Au", "Au", "Au", "Au", "Au", "Au", "Au", "Au", "Au", "Au", "Au", "Au", "Au", "Au", "Au", "Au", "Au", "Re", "Au", "Au", "Au", "Au", "Au", "Au", "Au", "Au", "Au", "Au", "Au", "Au", "Au", "Au", "Au", "Au", "Au", "Au", "Au", "Au", "Au", "Au", "Au", "Au", "Au", "Au", "Au", "Au", "Au", "Au", "Au", "Au", "Au", "Au", "Au", "Au", "Au", "Au", "Au", "Au", "Au", "Au", "Au", "Au", "Au", "Au", "Au", "Au", "Au", "Au", "Au", "Au", "Au", "Au", "Au", "Au", "Au", "Au", "Au", "Au", "Au", "Au", "Au", "Au", "Au", "Au", "Au", "Au"], "cell": [[8.748961, -2.91632, 0.0], [2.91632, 8.748961, 0.0], [1.749792, -0.583264, 21.268301]], "positions": [[10.464706, 2.26944, 17.207301], [4.668771, 2.343484, 16.827815], [4.609551, 5.284714, 17.209963], [7.618288, 2.314785, 17.219286], [10.400596, -0.62052, 17.173064], [11.882435, 3.793483, 19.200652], [6.081165, 3.73403, 19.196671], [9.020606, 0.8524, 19.289308], [3.197706, 0.906033, 19.176586], [3.21873, 3.748673, 19.180943], [-0.016333, -0.009003, 0.008273], [10.499139, -0.594519, 21.277694], [10.486899, 2.330689, 21.276951], [2.897815, 2.901292, 0.013096], [2.881893, 5.821548, 0.007388], [1.497288, 1.438616, 2.102567], [10.157911, 1.472229, 2.09812], [10.178825, 4.333279, 2.104944], [4.373128, 4.374496, 2.002616], [7.305313, 1.502403, 2.094707], [2.91316, 2.983308, 4.08828], [2.978148, 5.843602, 4.074344], [5.783045, 2.912716, 4.09897], [8.766103, -0.052136, 4.097704], [8.758409, 2.929065, 4.458605], [2.745829, 2.013299, 14.715611], [10.926483, 3.259885, 14.722372], [4.386737, 4.380349, 14.657266], [6.697803, 2.706196, 14.712286], [9.056536, 0.889715, 15.076678], [4.715674, 2.272368, 12.643253], [4.155946, 6.438673, 12.720486], [9.431432, -1.031685, 12.760733], [8.739294, 2.907202, 12.728147], [11.107819, 1.258635, 12.727264], [9.700713, -3.207718, 10.706942], [9.101006, 0.902837, 10.649352], [2.67356, 2.060968, 10.673454], [10.915747, 3.231306, 10.661888], [4.430581, 4.420237, 10.718069], [8.820152, 2.938402, 8.680517], [2.433136, 4.09263, 8.578595], [4.724021, 2.398842, 8.611998], [4.12441, 6.372715, 8.49339], [9.36081, -1.150819, 8.601765], [10.772191, 3.281615, 6.571326], [4.402488, 4.389143, 6.215232], [6.783802, 2.601801, 6.600581], [9.126513, 0.930451, 6.592748], [2.637045, 2.0263, 6.599501], [4.616072, -0.683188, 17.196839], [10.494568, 5.244048, 16.855458], [7.526087, -0.537918, 17.210601], [1.757629, -0.597945, 17.219625], [7.472869, 5.210721, 17.173362], [6.048706, 0.873639, 19.188204], [8.996218, -2.086901, 19.202912], [6.100117, 6.682771, 19.280926], [9.026655, 3.828363, 19.193406], [9.05191, 6.670551, 19.188919], [5.819051, 2.907597, 0.010982], [7.57901, 5.241882, 21.279777], [4.653631, -0.583613, 21.267921], [8.72811, 5.822844, 0.023223], [5.800921, -0.006899, 0.016586], [7.327644, 4.356827, 2.108604], [4.325141, -1.436965, 2.102417], [4.354086, 1.4178, 2.104368], [7.290465, -1.453089, 2.008363], [4.384396, 7.333409, 2.07946], [8.736326, 5.908672, 4.094686], [5.902058, 0.017753, 4.08898], [11.608768, 5.822737, 4.084047], [5.835138, 5.788481, 4.084783], [2.935315, 0.019756, 4.450561], [8.556865, 4.929444, 14.719616], [5.087744, 0.31736, 14.742103], [7.343665, -1.514444, 14.712387], [9.66332, -3.180536, 14.660015], [6.071769, 6.708718, 15.021546], [10.584341, 5.217508, 12.650755], [7.102287, 0.591966, 12.735946], [6.445802, 4.80083, 12.754576], [2.988241, -0.103425, 12.744945], [5.349756, -1.734347, 12.708208], [6.751149, 2.647304, 10.652708], [6.139726, 6.707364, 10.663995], [8.504045, 4.970649, 10.662375], [5.035002, 0.280732, 10.63456], [7.37868, -1.445856, 10.658246], [2.959006, 0.005738, 8.667598], [5.328818, -1.756813, 8.591352], [10.572864, 5.311056, 8.580181], [7.049717, 0.53535, 8.556923], [6.413664, 4.690917, 8.579098], [4.958432, 0.360911, 6.596935], [7.318454, -1.44478, 6.22458], [3.874311, 8.459512, 6.5737], [6.226507, 6.774307, 6.569043], [8.452215, 4.933545, 6.596669]]}, "relaxed_by_dft_angstrom": {"symbols": ["Au", "Au", "Au", "Au", "Au", "Au", "Au", "Au", "Au", "Au", "Au", "Au", "Au", "Au", "Au", "Au", "Au", "Au", "Au", "Au", "Au", "Au", "Au", "Au", "Au", "Au", "Au", "Au", "Au", "Au", "Au", "Re", "Au", "Au", "Au", "Au", "Au", "Au", "Au", "Au", "Au", "Au", "Au", "Au", "Au", "Au", "Au", "Au", "Au", "Au", "Au", "Au", "Au", "Au", "Au", "Au", "Au", "Au", "Au", "Au", "Au", "Au", "Au", "Au", "Au", "Au", "Au", "Au", "Au", "Au", "Au", "Au", "Au", "Au", "Au", "Au", "Au", "Au", "Au", "Au", "Au", "Au", "Au", "Au", "Au", "Au", "Au", "Au", "Au", "Au", "Au", "Au", "Au", "Au", "Au", "Au", "Au", "Au", "Au", "Au"], "cell": [[8.748961, -2.91632, 0.0], [2.91632, 8.748961, 0.0], [1.749792, -0.583264, 21.268301]], "positions": [[10.487785, 2.271301, 17.19876], [4.667213, 2.343984, 16.836802], [4.632804, 5.295869, 17.221784], [7.631773, 2.323346, 17.219372], [10.401857, -0.620479, 17.182898], [11.886601, 3.794589, 19.208555], [6.084878, 3.735419, 19.195853], [9.021563, 0.858751, 19.286237], [3.204679, 0.908949, 19.182754], [3.219236, 3.752962, 19.182667], [-0.018622, -0.00801, 0.012108], [10.49338, -0.59358, 21.275237], [10.483776, 2.327655, 21.281579], [2.892483, 2.90436, 0.013267], [2.880632, 5.820911, 0.011473], [1.494652, 1.437796, 2.100718], [10.154433, 1.471725, 2.098402], [10.174954, 4.328734, 2.109924], [4.368829, 4.371348, 2.002849], [7.298009, 1.501047, 2.094777], [2.905342, 2.982043, 4.089423], [2.984685, 5.841028, 4.075775], [5.773055, 2.906148, 4.096999], [8.759911, -0.052211, 4.089066], [8.756848, 2.928108, 4.448656], [2.73808, 2.017263, 14.717577], [10.899763, 3.257637, 14.699854], [4.372689, 4.385173, 14.682205], [6.692053, 2.704963, 14.717019], [9.056792, 0.8901, 15.084366], [4.716195, 2.290194, 12.642645], [4.159182, 6.431522, 12.72955], [9.423605, -1.045227, 12.752536], [8.742067, 2.89481, 12.725807], [11.111546, 1.235414, 12.720761], [9.698372, -3.217281, 10.686368], [9.103337, 0.900139, 10.64136], [2.671596, 2.05804, 10.666702], [10.894565, 3.232286, 10.669752], [4.423751, 4.424516, 10.697022], [8.814648, 2.940915, 8.671865], [2.431213, 4.09373, 8.569352], [4.72592, 2.40202, 8.601157], [4.123613, 6.374575, 8.507114], [9.354246, -1.149438, 8.587005], [10.771622, 3.284594, 6.568481], [4.402431, 4.387357, 6.218844], [6.787822, 2.5996, 6.592602], [9.133976, 0.932265, 6.581547], [2.637008, 2.017316, 6.597876], [4.632987, -0.676963, 17.203533], [10.50078, 5.239209, 16.84558], [7.532665, -0.537195, 17.209916], [1.77665, -0.595796, 17.223752], [7.495849, 5.219086, 17.183693], [6.056836, 0.877706, 19.191229], [8.997836, -2.091938, 19.203052], [6.106456, 6.688523, 19.291083], [9.037277, 3.825188, 19.197597], [9.058792, 6.671282, 19.194181], [5.815283, 2.908072, 0.009926], [7.577195, 5.238585, 21.279496], [4.655067, -0.582193, 21.271213], [8.7246, 5.822514, 0.028673], [5.802535, -0.006807, 0.014719], [7.321299, 4.357826, 2.108915], [4.318044, -1.437353, 2.104712], [4.349753, 1.416669, 2.100057], [7.287665, -1.457491, 2.00598], [4.380187, 7.33027, 2.077452], [8.741102, 5.908201, 4.09034], [5.897812, 0.013549, 4.088195], [11.613918, 5.821821, 4.083614], [5.836617, 5.783601, 4.087215], [2.9373, 0.017199, 4.452422], [8.55253, 4.926994, 14.713657], [5.079298, 0.326173, 14.741924], [7.33384, -1.51262, 14.710702], [9.655998, -3.186459, 14.680139], [6.108117, 6.708393, 15.025888], [10.590755, 5.238967, 12.646916], [7.098092, 0.589184, 12.737993], [6.440078, 4.775225, 12.749141], [2.967442, -0.087369, 12.750114], [5.322186, -1.730489, 12.720057], [6.752131, 2.645552, 10.649737], [6.15145, 6.708426, 10.673495], [8.506189, 4.974602, 10.665253], [5.026965, 0.285876, 10.6407], [7.370802, -1.441037, 10.661297], [2.96104, 0.005816, 8.667837], [5.337519, -1.752799, 8.586282], [10.568924, 5.313229, 8.576193], [7.050625, 0.543491, 8.560998], [6.418675, 4.696396, 8.5771], [4.96375, 0.357344, 6.599542], [7.325239, -1.444811, 6.220015], [3.876341, 8.447391, 6.573174], [6.231313, 6.773592, 6.569022], [8.449643, 4.932885, 6.589349]]}}, {"cell": "Σ5(100) twist boundary with one Re", "site": "in place of one Au, 0.0 Å from site 5, 12 neighbours at 2.84–2.89 Å and the next at 4.15, +1.9 µB", "energy_from_the_grain_eV": -0.014, "dft_version": "0.2.0", "k_mesh": [4, 4, 2], "energy_eV": -1314061.7065274785, "stress_GPa": [[2.0185, -0.0314, -0.0244], [-0.0314, 1.9452, 0.0054], [-0.0244, 0.0054, 0.3328]], "total_site_moment_bohr_magnetons": 2.18, "start_made_by": "relaxation in the learned potential PET-OMat", "start_angstrom": {"symbols": ["Au", "Au", "Au", "Au", "Au", "Au", "Au", "Au", "Au", "Au", "Au", "Au", "Au", "Au", "Au", "Au", "Au", "Au", "Au", "Au", "Au", "Au", "Au", "Au", "Au", "Au", "Au", "Au", "Au", "Au", "Au", "Au", "Au", "Au", "Au", "Au", "Au", "Au", "Au", "Au", "Au", "Au", "Au", "Au", "Au", "Au", "Au", "Au", "Au", "Au", "Au", "Au", "Au", "Au", "Au", "Au", "Au", "Au", "Au", "Au", "Au", "Au", "Au", "Au", "Au", "Au", "Au", "Au", "Au", "Au", "Au", "Au", "Au", "Au", "Au", "Au", "Au", "Au", "Au", "Au", "Re", "Au", "Au", "Au", "Au", "Au", "Au", "Au", "Au", "Au", "Au", "Au", "Au", "Au", "Au", "Au", "Au", "Au", "Au", "Au"], "cell": [[8.748961, -2.91632, 0.0], [2.91632, 8.748961, 0.0], [1.749792, -0.583264, 21.268301]], "positions": [[10.564248, 2.255224, 17.182935], [4.681232, 2.329474, 16.852186], [4.700412, 5.308068, 17.208126], [7.671065, 2.318593, 17.205697], [10.448573, -0.588043, 17.208069], [11.951758, 3.809259, 19.183823], [6.139959, 3.736038, 19.209847], [9.068151, 0.86896, 19.287995], [3.250731, 0.916264, 19.190897], [3.286794, 3.768592, 19.194771], [0.028205, 0.002573, 0.009995], [10.539448, -0.585579, 21.276829], [10.540787, 2.336629, 21.27198], [2.938847, 2.906398, 0.03137], [2.936114, 5.831458, 0.008975], [1.529375, 1.439345, 2.102202], [10.190355, 1.478744, 2.104492], [10.223597, 4.333361, 2.095315], [4.408023, 4.376744, 2.008306], [7.335274, 1.494893, 2.088303], [2.935614, 2.983216, 4.092108], [3.012943, 5.849353, 4.083227], [5.804257, 2.905048, 4.088528], [8.787859, -0.053153, 4.092176], [8.768389, 2.915993, 4.452221], [2.675321, 1.916721, 14.724792], [10.764946, 3.279565, 14.683393], [4.242285, 4.339539, 14.730267], [6.673493, 2.762472, 14.731579], [9.051944, 0.873213, 15.077427], [4.674187, 2.345333, 12.663893], [4.034068, 6.447267, 12.70899], [9.324007, -1.213181, 12.707497], [8.768222, 2.988314, 12.688814], [10.976207, 1.096866, 12.762562], [9.606397, -3.21274, 10.663649], [9.049812, 0.880548, 10.653479], [2.62849, 2.032323, 10.673842], [10.795704, 3.250134, 10.664493], [4.350026, 4.398164, 10.677422], [8.765235, 2.940986, 8.66603], [2.378946, 4.090487, 8.593029], [4.687468, 2.397804, 8.597781], [4.077915, 6.37996, 8.562282], [9.314935, -1.14757, 8.576405], [10.760243, 3.243603, 6.56971], [4.394049, 4.383963, 6.22646], [6.753863, 2.601378, 6.602093], [9.08771, 0.9233, 6.594648], [2.606434, 2.018897, 6.595309], [4.687845, -0.662628, 17.202788], [10.516835, 5.24392, 16.902922], [7.572475, -0.527111, 17.193705], [1.83555, -0.5549, 17.187805], [7.537438, 5.203014, 17.190735], [6.100713, 0.88493, 19.19557], [9.04557, -2.080452, 19.19913], [6.152419, 6.700842, 19.287753], [9.093397, 3.814112, 19.180702], [9.101711, 6.674599, 19.185178], [5.863696, 2.908446, 0.012279], [7.63041, 5.23653, 21.278817], [4.700093, -0.58371, 21.272552], [8.771109, 5.822103, 0.012313], [5.840363, -0.004318, 0.009835], [7.366426, 4.348045, 2.102393], [4.357807, -1.444279, 2.101686], [4.385142, 1.411225, 2.110353], [7.317057, -1.451233, 2.00247], [4.425873, 7.328442, 2.086673], [8.776591, 5.890639, 4.079534], [5.922554, 0.008644, 4.095132], [11.640369, 5.828881, 4.075474], [5.878783, 5.769667, 4.096774], [2.949305, 0.007937, 4.450697], [8.522049, 4.990802, 14.67971], [5.090096, 0.342897, 14.726951], [7.314437, -1.509289, 14.68376], [9.565034, -3.222505, 14.685747], [6.132486, 6.71275, 15.077355], [10.499389, 5.2626, 12.629239], [7.116583, 0.684022, 12.763273], [6.333448, 4.788012, 12.769049], [3.007992, -0.09429, 12.74883], [5.308867, -1.749672, 12.700616], [6.712363, 2.674522, 10.670054], [6.133634, 6.714929, 10.65237], [8.486213, 4.99659, 10.661485], [5.011146, 0.305556, 10.666642], [7.317136, -1.463855, 10.670008], [2.932751, 0.010006, 8.677529], [5.316508, -1.740171, 8.569744], [10.529522, 5.326895, 8.489626], [7.009537, 0.551758, 8.588487], [6.393664, 4.698744, 8.595136], [4.938882, 0.358243, 6.591533], [7.314152, -1.448865, 6.211074], [3.875537, 8.421164, 6.568664], [6.193105, 6.761972, 6.59016], [8.412335, 4.920808, 6.571821]]}, "relaxed_by_dft_angstrom": {"symbols": ["Au", "Au", "Au", "Au", "Au", "Au", "Au", "Au", "Au", "Au", "Au", "Au", "Au", "Au", "Au", "Au", "Au", "Au", "Au", "Au", "Au", "Au", "Au", "Au", "Au", "Au", "Au", "Au", "Au", "Au", "Au", "Au", "Au", "Au", "Au", "Au", "Au", "Au", "Au", "Au", "Au", "Au", "Au", "Au", "Au", "Au", "Au", "Au", "Au", "Au", "Au", "Au", "Au", "Au", "Au", "Au", "Au", "Au", "Au", "Au", "Au", "Au", "Au", "Au", "Au", "Au", "Au", "Au", "Au", "Au", "Au", "Au", "Au", "Au", "Au", "Au", "Au", "Au", "Au", "Au", "Re", "Au", "Au", "Au", "Au", "Au", "Au", "Au", "Au", "Au", "Au", "Au", "Au", "Au", "Au", "Au", "Au", "Au", "Au", "Au"], "cell": [[8.748961, -2.91632, 0.0], [2.91632, 8.748961, 0.0], [1.749792, -0.583264, 21.268301]], "positions": [[10.554571, 2.258772, 17.191757], [4.68665, 2.328352, 16.842908], [4.695016, 5.30224, 17.21254], [7.667239, 2.327047, 17.206895], [10.456347, -0.592361, 17.208006], [11.951266, 3.806763, 19.189103], [6.13837, 3.737791, 19.212456], [9.066486, 0.868705, 19.28877], [3.252467, 0.918194, 19.19452], [3.284593, 3.768061, 19.199541], [0.029055, 0.000424, 0.013532], [10.537202, -0.586547, 21.278471], [10.535413, 2.336535, 21.270787], [2.937973, 2.906974, 0.030851], [2.93652, 5.832163, 0.013138], [1.526679, 1.438247, 2.104766], [10.187859, 1.478096, 2.100288], [10.219284, 4.331984, 2.091868], [4.40576, 4.375084, 2.007617], [7.336383, 1.496479, 2.090682], [2.932224, 2.982805, 4.087431], [3.005237, 5.845999, 4.081542], [5.800898, 2.904377, 4.088312], [8.79078, -0.05603, 4.093451], [8.766453, 2.915368, 4.453925], [2.674985, 1.949393, 14.713168], [10.789827, 3.277563, 14.694428], [4.278966, 4.3403, 14.7219], [6.679196, 2.731183, 14.719989], [9.052197, 0.87642, 15.080119], [4.674569, 2.343667, 12.647957], [4.055839, 6.435324, 12.716428], [9.331615, -1.185197, 12.719044], [8.761575, 2.964368, 12.699404], [10.995636, 1.124422, 12.75093], [9.60947, -3.211962, 10.671096], [9.053143, 0.882768, 10.647178], [2.622347, 2.037777, 10.663438], [10.795316, 3.250394, 10.669821], [4.358192, 4.398868, 10.666207], [8.763613, 2.944771, 8.665571], [2.382002, 4.091757, 8.583645], [4.686692, 2.395574, 8.585834], [4.078906, 6.37992, 8.560272], [9.310438, -1.146412, 8.567372], [10.759707, 3.252969, 6.570302], [4.391786, 4.384072, 6.219873], [6.756879, 2.600311, 6.597249], [9.092821, 0.927338, 6.593063], [2.606366, 2.014756, 6.588], [4.694761, -0.655112, 17.203898], [10.514178, 5.245044, 16.907986], [7.584183, -0.527616, 17.201153], [1.836177, -0.563153, 17.194704], [7.537948, 5.215663, 17.197434], [6.102042, 0.887275, 19.198524], [9.048337, -2.082841, 19.201326], [6.152664, 6.70256, 19.291549], [9.089834, 3.818467, 19.185451], [9.100996, 6.680807, 19.193277], [5.860909, 2.907532, 0.013805], [7.628163, 5.238555, 21.282281], [4.697167, -0.581738, 21.277618], [8.771414, 5.823398, 0.011716], [5.842206, -0.003546, 0.013365], [7.363312, 4.348898, 2.100303], [4.359334, -1.444956, 2.098846], [4.383599, 1.410699, 2.110617], [7.318897, -1.454338, 2.002455], [4.424371, 7.329661, 2.093757], [8.771408, 5.890017, 4.077223], [5.927414, 0.006903, 4.090109], [11.633041, 5.823862, 4.079313], [5.87315, 5.769755, 4.092862], [2.952078, 0.006248, 4.445065], [8.525516, 4.965829, 14.690926], [5.058822, 0.339687, 14.716038], [7.29046, -1.510268, 14.696311], [9.564001, -3.200412, 14.697718], [6.129401, 6.711665, 15.080238], [10.505695, 5.26392, 12.653383], [7.099915, 0.655228, 12.750264], [6.362917, 4.773416, 12.758073], [2.979426, -0.083873, 12.743951], [5.288331, -1.743244, 12.709369], [6.71537, 2.665421, 10.661727], [6.135, 6.712546, 10.648412], [8.489271, 4.99993, 10.66962], [4.998978, 0.300426, 10.65655], [7.321656, -1.462153, 10.67572], [2.92792, 0.008813, 8.672495], [5.317813, -1.740793, 8.566514], [10.530997, 5.322519, 8.507227], [7.009299, 0.552162, 8.58451], [6.391401, 4.697434, 8.586214], [4.941846, 0.359875, 6.585394], [7.316926, -1.45203, 6.21298], [3.878009, 8.420166, 6.567317], [6.196905, 6.763159, 6.585524], [8.414046, 4.924429, 6.571796]]}}, {"cell": "Σ5(100) twist boundary with one Re", "site": "in place of one Au, 0.1 Å from site 1, with like sites only 2.70 Å apart, 10 neighbours at 2.64–2.91 Å and the next at 3.87, +1.9 µB", "energy_from_the_grain_eV": 0.065, "dft_version": "0.2.0", "k_mesh": [4, 4, 2], "energy_eV": -1314061.6273974653, "stress_GPa": [[1.9726, -0.0331, -0.0185], [-0.0331, 1.8412, -0.0784], [-0.0185, -0.0784, 0.3591]], "total_site_moment_bohr_magnetons": 2.18, "start_made_by": "relaxation in the learned potential PET-OMat", "start_angstrom": {"symbols": ["Au", "Au", "Au", "Au", "Au", "Au", "Au", "Au", "Au", "Au", "Au", "Au", "Au", "Au", "Au", "Au", "Au", "Au", "Au", "Au", "Au", "Au", "Au", "Au", "Au", "Au", "Au", "Au", "Au", "Au", "Au", "Au", "Au", "Au", "Au", "Au", "Au", "Au", "Au", "Au", "Au", "Au", "Au", "Au", "Au", "Au", "Au", "Re", "Au", "Au", "Au", "Au", "Au", "Au", "Au", "Au", "Au", "Au", "Au", "Au", "Au", "Au", "Au", "Au", "Au", "Au", "Au", "Au", "Au", "Au", "Au", "Au", "Au", "Au", "Au", "Au", "Au", "Au", "Au", "Au", "Au", "Au", "Au", "Au", "Au", "Au", "Au", "Au", "Au", "Au", "Au", "Au", "Au", "Au", "Au", "Au", "Au", "Au", "Au", "Au"], "cell": [[8.748961, -2.91632, 0.0], [2.91632, 8.748961, 0.0], [1.749792, -0.583264, 21.268301]], "positions": [[10.549359, 2.234639, 17.199164], [4.678068, 2.320372, 16.851406], [4.699434, 5.270357, 17.226003], [7.662504, 2.293907, 17.214982], [10.466987, -0.639033, 17.218973], [11.951336, 3.7618, 19.204918], [6.154326, 3.695651, 19.217901], [9.086941, 0.828336, 19.29952], [3.278159, 0.863746, 19.189601], [3.290884, 3.722736, 19.195758], [0.05581, -0.065223, 0.022051], [10.573885, -0.64575, 21.291635], [10.553055, 2.26997, 21.290835], [2.966033, 2.854378, 0.028475], [2.962439, 5.764884, 0.01323], [1.571344, 1.364061, 2.097371], [10.214848, 1.407487, 2.119063], [10.241174, 4.240986, 2.087552], [4.463335, 4.298873, 2.030619], [7.383351, 1.420639, 2.145285], [3.014415, 2.918277, 4.056639], [3.026751, 5.763655, 4.088712], [5.826253, 2.747963, 4.252646], [8.902892, -0.16714, 4.150759], [8.663466, 2.901312, 4.546307], [2.658678, 2.053459, 14.700694], [10.826721, 3.294771, 14.722428], [4.315348, 4.376937, 14.711335], [6.662332, 2.723594, 14.733617], [9.041514, 0.888176, 15.083297], [4.647939, 2.390346, 12.636673], [4.12717, 6.476365, 12.732327], [9.326648, -1.068917, 12.723261], [8.736224, 2.927163, 12.734029], [11.028453, 1.239707, 12.720409], [9.620648, -3.135785, 10.63043], [9.016778, 0.939148, 10.644881], [2.597329, 2.129276, 10.619083], [10.794654, 3.273771, 10.645873], [4.3691, 4.458095, 10.647777], [8.746757, 3.000372, 8.661025], [2.335208, 4.156016, 8.543818], [4.644936, 2.482168, 8.544495], [4.074346, 6.439563, 8.555702], [9.232783, -1.077042, 8.578415], [10.781371, 3.293081, 6.553057], [4.435957, 4.371566, 6.24867], [6.747542, 2.748091, 6.721754], [8.914208, 1.003974, 6.589481], [2.415759, 2.105896, 6.551941], [4.723869, -0.686138, 17.195407], [10.516082, 5.23877, 16.852961], [7.620833, -0.56922, 17.227777], [1.834504, -0.61858, 17.208854], [7.549148, 5.191726, 17.217971], [6.128203, 0.839069, 19.208733], [9.074244, -2.134819, 19.223876], [6.171438, 6.66558, 19.293134], [9.102149, 3.775743, 19.198267], [9.12693, 6.634458, 19.197944], [5.889285, 2.842575, 0.034052], [7.651896, 5.181227, 21.287089], [4.733994, -0.637729, 21.282302], [8.788618, 5.761798, 0.035743], [5.882792, -0.069423, 0.028451], [7.363757, 4.257069, 2.128113], [4.381118, -1.51277, 2.111167], [4.456843, 1.350201, 2.11119], [7.370509, -1.51568, 2.012487], [4.461271, 7.23708, 2.090909], [8.823994, 5.797869, 4.045161], [5.993223, -0.128466, 4.095285], [11.66597, 5.718987, 4.060902], [5.923168, 5.688214, 4.13336], [2.933953, -0.011131, 4.401426], [8.507228, 4.968411, 14.706647], [4.97681, 0.376921, 14.718623], [7.232524, -1.453626, 14.708659], [9.587073, -3.110287, 14.725173], [6.130077, 6.718276, 15.074697], [10.497621, 5.309228, 12.628031], [7.02914, 0.637582, 12.741068], [6.420185, 4.779879, 12.741566], [2.896079, 0.018558, 12.69811], [5.19363, -1.668285, 12.713792], [6.699295, 2.714234, 10.684214], [6.126323, 6.767531, 10.598685], [8.434063, 5.047855, 10.641199], [4.95332, 0.372892, 10.628194], [7.258033, -1.363741, 10.627918], [2.934277, 0.10017, 8.618343], [5.306513, -1.644465, 8.504571], [10.488862, 5.345286, 8.563368], [6.92122, 0.678853, 8.522752], [6.369983, 4.760131, 8.518294], [4.924033, 0.63019, 6.445503], [7.305027, -1.527983, 6.222898], [3.83666, 8.461089, 6.5947], [6.216956, 6.922125, 6.535932], [8.372136, 4.967892, 6.559006]]}, "relaxed_by_dft_angstrom": {"symbols": ["Au", "Au", "Au", "Au", "Au", "Au", "Au", "Au", "Au", "Au", "Au", "Au", "Au", "Au", "Au", "Au", "Au", "Au", "Au", "Au", "Au", "Au", "Au", "Au", "Au", "Au", "Au", "Au", "Au", "Au", "Au", "Au", "Au", "Au", "Au", "Au", "Au", "Au", "Au", "Au", "Au", "Au", "Au", "Au", "Au", "Au", "Au", "Re", "Au", "Au", "Au", "Au", "Au", "Au", "Au", "Au", "Au", "Au", "Au", "Au", "Au", "Au", "Au", "Au", "Au", "Au", "Au", "Au", "Au", "Au", "Au", "Au", "Au", "Au", "Au", "Au", "Au", "Au", "Au", "Au", "Au", "Au", "Au", "Au", "Au", "Au", "Au", "Au", "Au", "Au", "Au", "Au", "Au", "Au", "Au", "Au", "Au", "Au", "Au", "Au"], "cell": [[8.748961, -2.91632, 0.0], [2.91632, 8.748961, 0.0], [1.749792, -0.583264, 21.268301]], "positions": [[10.557033, 2.228048, 17.198772], [4.685143, 2.321348, 16.85026], [4.706909, 5.263431, 17.225235], [7.670364, 2.293187, 17.208986], [10.468251, -0.648405, 17.221512], [11.954917, 3.756681, 19.2037], [6.155732, 3.691894, 19.213534], [9.087354, 0.825626, 19.295305], [3.277371, 0.862604, 19.191612], [3.293614, 3.719384, 19.196187], [0.050312, -0.061196, 0.020747], [10.563559, -0.64343, 21.289317], [10.551007, 2.27555, 21.282199], [2.957962, 2.85705, 0.0248], [2.957354, 5.770925, 0.014758], [1.555638, 1.375583, 2.102493], [10.204663, 1.418724, 2.107785], [10.229778, 4.255427, 2.093537], [4.444401, 4.310286, 2.021237], [7.360924, 1.438762, 2.120639], [2.967673, 2.937097, 4.068424], [3.017706, 5.774042, 4.090207], [5.795983, 2.802716, 4.192339], [8.845897, -0.143879, 4.125426], [8.700601, 2.888128, 4.495539], [2.666035, 2.053102, 14.707865], [10.825839, 3.293027, 14.722908], [4.312067, 4.381563, 14.710213], [6.665354, 2.724509, 14.728866], [9.048271, 0.885423, 15.085438], [4.652328, 2.3881, 12.643323], [4.124421, 6.474716, 12.733462], [9.331463, -1.069052, 12.734281], [8.735744, 2.929534, 12.730321], [11.027989, 1.239129, 12.719478], [9.62263, -3.137261, 10.637512], [9.029062, 0.931534, 10.647835], [2.610835, 2.122202, 10.628089], [10.791154, 3.271727, 10.636604], [4.367355, 4.453764, 10.651569], [8.730937, 2.985734, 8.661982], [2.356918, 4.145461, 8.546018], [4.682021, 2.470288, 8.542292], [4.077454, 6.437345, 8.557723], [9.25177, -1.081057, 8.574747], [10.78138, 3.308922, 6.561752], [4.444177, 4.382754, 6.246546], [6.774099, 2.692347, 6.640715], [8.975484, 0.998455, 6.580403], [2.485293, 2.082378, 6.573651], [4.726482, -0.686665, 17.200423], [10.518646, 5.237243, 16.851903], [7.623205, -0.56863, 17.227121], [1.837376, -0.626223, 17.215755], [7.554882, 5.187951, 17.216549], [6.128124, 0.840142, 19.202845], [9.071086, -2.139298, 19.222893], [6.170912, 6.656505, 19.292326], [9.107193, 3.77587, 19.192101], [9.127232, 6.633931, 19.197593], [5.884774, 2.853638, 0.022536], [7.647081, 5.18534, 21.284705], [4.720705, -0.635019, 21.276145], [8.786185, 5.765241, 0.0318], [5.872363, -0.060168, 0.02089], [7.361225, 4.276619, 2.123362], [4.372104, -1.497951, 2.099984], [4.425832, 1.362902, 2.099339], [7.352386, -1.511046, 2.007917], [4.44441, 7.257052, 2.090405], [8.803875, 5.828684, 4.05429], [5.958916, -0.089355, 4.080932], [11.651058, 5.736675, 4.071386], [5.90086, 5.732118, 4.112849], [2.940909, 0.007644, 4.426225], [8.508859, 4.966381, 14.704906], [4.983354, 0.376833, 14.724589], [7.231518, -1.455757, 14.71235], [9.589386, -3.110276, 14.73364], [6.134526, 6.724394, 15.083376], [10.504341, 5.303494, 12.635449], [7.034925, 0.634362, 12.746268], [6.416385, 4.780136, 12.743378], [2.892589, 0.017876, 12.713759], [5.191033, -1.673847, 12.72388], [6.696428, 2.70606, 10.687143], [6.124938, 6.762607, 10.614], [8.438231, 5.040117, 10.64629], [4.955437, 0.358291, 10.645689], [7.26893, -1.376883, 10.648285], [2.93588, 0.087777, 8.636497], [5.305042, -1.668797, 8.525764], [10.496279, 5.351607, 8.562923], [6.952443, 0.649878, 8.558003], [6.37037, 4.74322, 8.525379], [4.959084, 0.541066, 6.500652], [7.290587, -1.500491, 6.226998], [3.841426, 8.47122, 6.592369], [6.205716, 6.891394, 6.551262], [8.374554, 4.943713, 6.555114]]}}], "run_times": ["r²SCAN equation of state in the DFT code (1 atoms): 14 s on 16 vCPUs (Intel Xeon).", "vibrations with the learned potential PET-OMat (108 atoms): 68 s on 16 vCPUs (Intel Xeon).", "search for sites, and vibrations, with the learned potential PET-OMat, 4 runs (96 to 108 atoms): 129 to 279 s each on 16 vCPUs (AMD EPYC).", "r²SCAN relaxation, 3 runs (96 to 108 atoms): 155 to 301 s each on 16 vCPUs (AMD EPYC, Intel Xeon).", "r²SCAN relaxation, 11 runs (96 to 108 atoms): 173 to 1,553 s each on 60 vCPUs (AMD EPYC).", "search for the boundary's structure with the learned potential PET-OMat, 3 runs (96 to 100 atoms): 54 to 71 s each on 16 vCPUs (AMD EPYC, Intel Xeon)."]}